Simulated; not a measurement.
{"series": "Quadrupole couplings: added H atoms in amorphous InGaZnO₄", "what_changes": "the site", "about": "These values are gathered from the members' own records, and the series may have further members that aren't given here. A pair of members is compared in the methods that have both. The methods disagree on it if two put it in opposite orders, each by more than any stated margin, and it's otherwise too close to tell if one is within that margin. Signs are counted likewise. A percentage is null where the mean size is within the margin. Agreement between methods doesn't show that they're right.", "quantities": [{"quantity": "the size of ⁷¹Ga's C_Q at the most changed metal within 4 Å at charge +1, in MHz", "methods_and_checks": ["Plane-wave PAW DFT in VASP 6.6.1, with the potentials In_d, Ga_d_GW, Zn, O and H, at 450 eV, in a periodic amorphous cell of about 72 metal atoms, made self-consistent at the one k-point (¼, ¼, ¼). Each run begins with a rough one in PBEsol, which in a charged cell gives a BRMIX warning, as it starts from neutral atoms. Every run is a single point at a structure that r²SCAN relaxed in our DFT code, in a cell that a learned potential had quenched. A defect's structure is a minimum from a search about one site. It needn't be the lowest there, nor its charge the stable one. The cell has one defect for about 100 O, and a uniform background cancels any charge. Its O are matched to the perfect film's by the least movement, which also names any vacant site, and a distance from the defect is from the nearest of that site and its H. r²SCAN and LAK are meta-GGAs, and HSE06 is a screened hybrid. A quadrupole coupling, as NMR sees it, is C_Q = eQV_zz/h, where V_zz is the largest principal value in size of the electric field gradient at the nucleus, with the atoms at rest and no spin. η is that tensor's asymmetry, from 0 to 1, and near 1 the sign of C_Q means little. Q is 2.85783 for ²H, −25.58 for ¹⁷O, 772 for ¹¹⁵In, 107 for ⁷¹Ga and 122 for ⁶⁷Zn, in mb (Pyykkö, Mol. Phys. 116, 1328, 2018), the last good to 8%. The cores are frozen, so their polarisation is left out. The atoms described are any H, any hydroxyl's O, the nearest metal to any H on metal and, where electrons are trapped, the nearby metal or pair of metals whose spheres gain most s electrons in r²SCAN. Beside an H, those must also match the metals that hold the electrons in our DFT code. If that leaves no O or no metal, the most changed one is added, which is that within 4 Å whose 1s level the defect moves most, up or down. In, Ga and Zn count as bonded to O within 2.65, 2.35 and 2.5 Å, and to H within 2.45, 2.2 and 2.25, and H to O within 1.3. Against PySCF's r²SCAN with all electrons in 11 small molecules, the gradients at In, Ga and Zn were on average 10 to 12% too small with the usual potentials, and 2 to 4% with semicore ones, which free the next s and p shells. With either they were about 4% too small at O, and 3% too large at H. In four cells of amorphous InGaZnO₄, semicore potentials raised In's by 10%, Ga's by 9% and Zn's by 4%. No value here is corrected for that. In five defects' cells with the usual potentials, a cutoff of 600 eV or four k-points moved an element's in r²SCAN by under 1% on average. No larger cell was tried, and no second code has repeated a film. Against seven measured couplings of Zn, Ga and O in crystalline oxides and hydroxides, r²SCAN's median miss was 20%, which misses our bar of 15%, LAK's 20% and HSE06's 18%. r²SCAN's were 20 to 26% too small at three Ga, 43% at the one Zn, and up to 17% too large at three O. With semicore potentials, which we tried afterwards, its median miss was 18%. We found none at In or H, or in a film."], "members": [{"r²SCAN": 11.7, "LAK": 11.7, "HSE06": 12.1}, {"r²SCAN": 10.8, "LAK": 11.0, "HSE06": 11.4}, {"member": "cell 1, site 94, Ga 29 (4 O)", "HSE06": 18.1}, {"member": "cell 1, site 97, Ga 30 (5 O)", "note": "Its form leaves a lasting rearrangement of the film.", "r²SCAN": 30.4, "LAK": 30.7, "HSE06": 31.1}, {"member": "cell 2, site 132, Ga 25 (5 O)", "r²SCAN": 17.2, "LAK": 17.5, "HSE06": 18.0}, {"r²SCAN": 23.1, "LAK": 23.1}, {"member": "cell 2, site 148, Ga 33 (4 O)", "note": "Its form leaves a lasting rearrangement of the film.", "LAK": 25.3, "HSE06": 25.8}, {"member": "cell 2, site 89, Ga 40 (4 O)", "r²SCAN": 14.6, "LAK": 14.4, "HSE06": 15.1}, {"member": "cell 3, site 109, Ga 26 (4 O)", "note": "Its form lies over another that a wider search found at its site.", "r²SCAN": 14.6, "LAK": 14.6, "HSE06": 15.0}, {"member": "cell 3, site 110, Ga 43 (5 O)", "note": "Its form leaves a lasting rearrangement of the film.", "r²SCAN": 9.2, "LAK": 9.2, "HSE06": 9.4}, {"note": "Its form lies over another that a wider search found at its site.", "r²SCAN": 20.8, "LAK": 20.7, "HSE06": 21.6}, {"note": "Its form leaves a lasting rearrangement of the film.", "r²SCAN": 13.8, "LAK": 13.8, "HSE06": 14.2}, {"member": "cell 3, site 145, Ga 44 (5 O)", "r²SCAN": 17.7, "LAK": 17.9, "HSE06": 18.5}, {"member": "cell 4, site 130, Ga 25 (4 O)", "note": "Its form leaves a lasting rearrangement of the film.", "r²SCAN": 18.7, "LAK": 18.7, "HSE06": 19.3}, {"member": "cell 4, site 73, Ga 42 (5 O)", "r²SCAN": 24.1}, {"member": "cell 5, site 152, Ga 39 (4 O)", "note": "Its form lies over another that a wider search found at its site.", "r²SCAN": 20.4, "LAK": 20.4}, {"member": "cell 5, site 159, Ga 35 (4 O)", "r²SCAN": 17.6, "LAK": 17.8, "HSE06": 18.5}, {"member": "cell 6, site 131, Ga 40 (4 O)", "r²SCAN": 16.6, "LAK": 16.5, "HSE06": 17.4}, {"member": "cell 6, site 132, Ga 41 (4 O)", "r²SCAN": 18.4, "LAK": 18.6, "HSE06": 19.0}, {"member": "cell 6, site 149, Ga 26 (4 O)", "note": "Its form leaves a lasting rearrangement of the film.", "r²SCAN": 9.7, "LAK": 9.9, "HSE06": 10.1}, {"member": "cell 6, site 166, Ga 24 (5 O)", "r²SCAN": 12.2, "LAK": 12.4, "HSE06": 12.7}, {"member": "cell 7, site 114, Ga 38 (5 O)", "note": "Its form leaves a lasting rearrangement of the film.", "r²SCAN": 14.8, "LAK": 14.9, "HSE06": 15.5}, {"note": "Its form leaves a lasting rearrangement of the film.", "r²SCAN": 13.6, "LAK": 13.6, "HSE06": 14.3}, {"member": "cell 8, site 114, Ga 32 (4 O)", "LAK": 13.9, "HSE06": 14.6}, {"note": "Its form lies over another that a wider search found at its site."}, {"member": "cell 8, site 93, Ga 45 (4 O)", "r²SCAN": 18.0, "LAK": 18.0, "HSE06": 18.6}]}, {"quantity": "the size of ²H's C_Q at an H on metal at charge −1, in MHz", "methods_and_checks": ["Plane-wave PAW DFT in VASP 6.6.1, with the potentials In_d, Ga_d_GW, Zn, O and H, at 450 eV, in a periodic amorphous cell of about 72 metal atoms, made self-consistent at the one k-point (¼, ¼, ¼). Each run begins with a rough one in PBEsol, which in a charged cell gives a BRMIX warning, as it starts from neutral atoms. Every run is a single point at a structure that r²SCAN relaxed in our DFT code, in a cell that a learned potential had quenched. A defect's structure is a minimum from a search about one site. It needn't be the lowest there, nor its charge the stable one. The cell has one defect for about 100 O, and a uniform background cancels any charge. Its O are matched to the perfect film's by the least movement, which also names any vacant site, and a distance from the defect is from the nearest of that site and its H. r²SCAN and LAK are meta-GGAs, and HSE06 is a screened hybrid. A quadrupole coupling, as NMR sees it, is C_Q = eQV_zz/h, where V_zz is the largest principal value in size of the electric field gradient at the nucleus, with the atoms at rest and no spin. η is that tensor's asymmetry, from 0 to 1, and near 1 the sign of C_Q means little. Q is 2.85783 for ²H, −25.58 for ¹⁷O, 772 for ¹¹⁵In, 107 for ⁷¹Ga and 122 for ⁶⁷Zn, in mb (Pyykkö, Mol. Phys. 116, 1328, 2018), the last good to 8%. The cores are frozen, so their polarisation is left out. The atoms described are any H, any hydroxyl's O, the nearest metal to any H on metal and, where electrons are trapped, the nearby metal or pair of metals whose spheres gain most s electrons in r²SCAN. Beside an H, those must also match the metals that hold the electrons in our DFT code. If that leaves no O or no metal, the most changed one is added, which is that within 4 Å whose 1s level the defect moves most, up or down. In, Ga and Zn count as bonded to O within 2.65, 2.35 and 2.5 Å, and to H within 2.45, 2.2 and 2.25, and H to O within 1.3. Against PySCF's r²SCAN with all electrons in 11 small molecules, the gradients at In, Ga and Zn were on average 10 to 12% too small with the usual potentials, and 2 to 4% with semicore ones, which free the next s and p shells. With either they were about 4% too small at O, and 3% too large at H. In four cells of amorphous InGaZnO₄, semicore potentials raised In's by 10%, Ga's by 9% and Zn's by 4%. No value here is corrected for that. In five defects' cells with the usual potentials, a cutoff of 600 eV or four k-points moved an element's in r²SCAN by under 1% on average. No larger cell was tried, and no second code has repeated a film. Against seven measured couplings of Zn, Ga and O in crystalline oxides and hydroxides, r²SCAN's median miss was 20%, which misses our bar of 15%, LAK's 20% and HSE06's 18%. r²SCAN's were 20 to 26% too small at three Ga, 43% at the one Zn, and up to 17% too large at three O. With semicore potentials, which we tried afterwards, its median miss was 18%. We found none at In or H, or in a film."], "members": [{"note": "Its form lies over another that a wider search found at its site. Its form is of a sort that usually isn't the lowest at this charge."}, {"note": "Its form is of a sort that usually isn't the lowest at this charge.", "HSE06": 0.08}, {"note": "Its form is of a sort that usually isn't the lowest at this charge.", "r²SCAN": 0.053, "LAK": 0.055, "HSE06": 0.055}, {"note": "Its form is of a sort that usually isn't the lowest at this charge.", "r²SCAN": 0.062, "LAK": 0.065, "HSE06": 0.063}, {"note": "Its form leaves a lasting rearrangement of the film. Its form is of a sort that usually isn't the lowest at this charge.", "r²SCAN": 0.06, "LAK": 0.063, "HSE06": 0.062}, {"note": "Its form leaves a lasting rearrangement of the film. Its form is of a sort that usually isn't the lowest at this charge.", "r²SCAN": 0.071, "LAK": 0.073, "HSE06": 0.072}, {"note": "Its form is of a sort that usually isn't the lowest at this charge. Its form relaxes to another structure in HSE06.", "HSE06": 0.08}, {"note": "Its form is of a sort that usually isn't the lowest at this charge.", "r²SCAN": 0.064, "LAK": 0.067, "HSE06": 0.065}, {"note": "Its form is of a sort that usually isn't the lowest at this charge.", "r²SCAN": 0.069, "LAK": 0.071, "HSE06": 0.072}, {"note": "Its form is of a sort that usually isn't the lowest at this charge.", "r²SCAN": 0.061, "LAK": 0.063, "HSE06": 0.064}, {"note": "Its form is of a sort that usually isn't the lowest at this charge. Its form relaxes to another structure in HSE06.", "r²SCAN": 0.06, "LAK": 0.063, "HSE06": 0.063}, {"note": "Its form leaves a lasting rearrangement of the film. Its form is of a sort that usually isn't the lowest at this charge.", "r²SCAN": 0.028, "LAK": 0.029, "HSE06": 0.029}, {"note": "Its form leaves a lasting rearrangement of the film. Its form is of a sort that usually isn't the lowest at this charge.", "r²SCAN": 0.062, "LAK": 0.064, "HSE06": 0.064}, {"note": "Its form leaves a lasting rearrangement of the film. Its form is of a sort that usually isn't the lowest at this charge.", "r²SCAN": 0.07, "LAK": 0.071, "HSE06": 0.073}, {"note": "Its form leaves a lasting rearrangement of the film. Its form lies over another that a wider search found at its site. Its form is of a sort that usually isn't the lowest at this charge.", "r²SCAN": 0.07, "LAK": 0.072, "HSE06": 0.071}, {"note": "Its form is of a sort that usually isn't the lowest at this charge.", "LAK": 0.084, "HSE06": 0.084}, {"note": "Its form is of a sort that usually isn't the lowest at this charge.", "r²SCAN": 0.045, "LAK": 0.046, "HSE06": 0.049}, {"note": "Its form is of a sort that usually isn't the lowest at this charge.", "r²SCAN": 0.077, "LAK": 0.08, "HSE06": 0.077}, {"note": "Its form leaves a lasting rearrangement of the film. Its form is of a sort that usually isn't the lowest at this charge.", "r²SCAN": 0.056, "LAK": 0.058, "HSE06": 0.057}, {"note": "Its form is of a sort that usually isn't the lowest at this charge.", "r²SCAN": 0.065, "LAK": 0.066, "HSE06": 0.067}, {"note": "Its form is of a sort that usually isn't the lowest at this charge. Its form relaxes to another structure in HSE06.", "r²SCAN": 0.077, "LAK": 0.08}, {"note": "Its form leaves a lasting rearrangement of the film. Its form is of a sort that usually isn't the lowest at this charge.", "r²SCAN": 0.069, "LAK": 0.071, "HSE06": 0.072}, {"note": "Its form leaves a lasting rearrangement of the film. Its form is of a sort that usually isn't the lowest at this charge.", "r²SCAN": 0.056, "LAK": 0.058, "HSE06": 0.057}, {"note": "Its form is of a sort that usually isn't the lowest at this charge.", "r²SCAN": 0.08, "HSE06": 0.083}, {"note": "Its form lies over another that a wider search found at its site. Its form is of a sort that usually isn't the lowest at this charge.", "r²SCAN": 0.032, "LAK": 0.033, "HSE06": 0.033}, {"note": "Its form lies over another that a wider search found at its site. Its form is of a sort that usually isn't the lowest at this charge.", "r²SCAN": 0.083, "LAK": 0.085, "HSE06": 0.086}, {"note": "Its form leaves a lasting rearrangement of the film. Its form is of a sort that usually isn't the lowest at this charge.", "LAK": 0.085, "HSE06": 0.085}, {"note": "Its form is of a sort that usually isn't the lowest at this charge.", "r²SCAN": 0.035, "LAK": 0.036, "HSE06": 0.036}, {"note": "Its form is of a sort that usually isn't the lowest at this charge."}, {"note": "Its form is of a sort that usually isn't the lowest at this charge.", "r²SCAN": 0.105, "LAK": 0.108, "HSE06": 0.108}, {"note": "Its form leaves a lasting rearrangement of the film. Its form lies over another that a wider search found at its site. Its form is of a sort that usually isn't the lowest at this charge.", "r²SCAN": 0.051, "LAK": 0.053, "HSE06": 0.054}, {"note": "Its form leaves a lasting rearrangement of the film. Its form is of a sort that usually isn't the lowest at this charge.", "r²SCAN": 0.056, "LAK": 0.059, "HSE06": 0.057}, {"note": "Its form is of a sort that usually isn't the lowest at this charge.", "r²SCAN": 0.05, "LAK": 0.052, "HSE06": 0.051}, {"note": "Its form is of a sort that usually isn't the lowest at this charge.", "r²SCAN": 0.058, "LAK": 0.06, "HSE06": 0.06}, {"note": "Its form leaves a lasting rearrangement of the film. Its form is of a sort that usually isn't the lowest at this charge.", "r²SCAN": 0.059, "LAK": 0.062, "HSE06": 0.06}, {"note": "Its form is of a sort that usually isn't the lowest at this charge."}, {"note": "Its form is of a sort that usually isn't the lowest at this charge.", "r²SCAN": 0.032, "LAK": 0.034, "HSE06": 0.033}, {"note": "Its form is of a sort that usually isn't the lowest at this charge.", "r²SCAN": 0.073, "LAK": 0.076, "HSE06": 0.076}, {"note": "Its form is of a sort that usually isn't the lowest at this charge.", "r²SCAN": 0.052, "LAK": 0.054, "HSE06": 0.053}, {"note": "Its form leaves a lasting rearrangement of the film. Its form is of a sort that usually isn't the lowest at this charge.", "r²SCAN": 0.063, "LAK": 0.064, "HSE06": 0.065}, {"note": "Its form is of a sort that usually isn't the lowest at this charge.", "r²SCAN": 0.093, "LAK": 0.096, "HSE06": 0.095}, {"note": "Its form is of a sort that usually isn't the lowest at this charge.", "r²SCAN": 0.053, "LAK": 0.055, "HSE06": 0.056}, {"note": "Its form leaves a lasting rearrangement of the film. Its form is of a sort that usually isn't the lowest at this charge.", "r²SCAN": 0.075, "LAK": 0.077, "HSE06": 0.077}, {"note": "Its form is of a sort that usually isn't the lowest at this charge.", "r²SCAN": 0.071, "LAK": 0.073, "HSE06": 0.074}, {"note": "Its form is of a sort that usually isn't the lowest at this charge.", "r²SCAN": 0.029, "LAK": 0.03, "HSE06": 0.03}, {"note": "Its form is of a sort that usually isn't the lowest at this charge.", "r²SCAN": 0.071, "LAK": 0.074, "HSE06": 0.071}, {"note": "Its form is of a sort that usually isn't the lowest at this charge.", "r²SCAN": 0.066, "LAK": 0.069, "HSE06": 0.067}, {"note": "Its form is of a sort that usually isn't the lowest at this charge.", "r²SCAN": 0.034, "LAK": 0.036, "HSE06": 0.035}, {"note": "Its form is of a sort that usually isn't the lowest at this charge.", "r²SCAN": 0.037, "LAK": 0.038, "HSE06": 0.039}, {"note": "Its form is of a sort that usually isn't the lowest at this charge.", "r²SCAN": 0.037, "LAK": 0.038, "HSE06": 0.039}, {"note": "Its form leaves a lasting rearrangement of the film. Its form is of a sort that usually isn't the lowest at this charge.", "r²SCAN": 0.06, "LAK": 0.062, "HSE06": 0.062}, {"note": "Its form is of a sort that usually isn't the lowest at this charge.", "LAK": 0.084, "HSE06": 0.083}, {"note": "Its form is of a sort that usually isn't the lowest at this charge.", "r²SCAN": 0.066, "LAK": 0.068, "HSE06": 0.069}, {"note": "Its form leaves a lasting rearrangement of the film. Its form is of a sort that usually isn't the lowest at this charge.", "r²SCAN": 0.069, "LAK": 0.071, "HSE06": 0.071}, {"note": "Its form is of a sort that usually isn't the lowest at this charge.", "r²SCAN": 0.066, "LAK": 0.068, "HSE06": 0.067}, {"note": "Its form is of a sort that usually isn't the lowest at this charge.", "r²SCAN": 0.055, "LAK": 0.057, "HSE06": 0.058}, {"note": "Its form is of a sort that usually isn't the lowest at this charge.", "r²SCAN": 0.071, "LAK": 0.073, "HSE06": 0.073}, {"note": "Its form is of a sort that usually isn't the lowest at this charge.", "r²SCAN": 0.077}, {"note": "Its form is of a sort that usually isn't the lowest at this charge.", "r²SCAN": 0.083, "LAK": 0.087, "HSE06": 0.084}, {"note": "Its form is of a sort that usually isn't the lowest at this charge.", "r²SCAN": 0.054, "LAK": 0.055, "HSE06": 0.056}, {"note": "Its form leaves a lasting rearrangement of the film. Its form is of a sort that usually isn't the lowest at this charge.", "r²SCAN": 0.052, "LAK": 0.054, "HSE06": 0.054}, {"note": "Its form leaves a lasting rearrangement of the film. Its form is of a sort that usually isn't the lowest at this charge.", "r²SCAN": 0.06, "LAK": 0.062, "HSE06": 0.062}, {"note": "Its form leaves a lasting rearrangement of the film. Its form is of a sort that usually isn't the lowest at this charge."}, {"note": "Its form leaves a lasting rearrangement of the film. Its form is of a sort that usually isn't the lowest at this charge.", "r²SCAN": 0.048, "LAK": 0.049, "HSE06": 0.049}, {"note": "Its form leaves a lasting rearrangement of the film. Its form is of a sort that usually isn't the lowest at this charge.", "r²SCAN": 0.062, "LAK": 0.064, "HSE06": 0.064}, {"note": "Its form is of a sort that usually isn't the lowest at this charge.", "r²SCAN": 0.05, "LAK": 0.052, "HSE06": 0.053}]}, {"quantity": "the size of ²H's C_Q at a hydroxyl's H at charge +1, in MHz", "methods_and_checks": ["Plane-wave PAW DFT in VASP 6.6.1, with the potentials In_d, Ga_d_GW, Zn, O and H, at 450 eV, in a periodic amorphous cell of about 72 metal atoms, made self-consistent at the one k-point (¼, ¼, ¼). Each run begins with a rough one in PBEsol, which in a charged cell gives a BRMIX warning, as it starts from neutral atoms. Every run is a single point at a structure that r²SCAN relaxed in our DFT code, in a cell that a learned potential had quenched. A defect's structure is a minimum from a search about one site. It needn't be the lowest there, nor its charge the stable one. The cell has one defect for about 100 O, and a uniform background cancels any charge. Its O are matched to the perfect film's by the least movement, which also names any vacant site, and a distance from the defect is from the nearest of that site and its H. r²SCAN and LAK are meta-GGAs, and HSE06 is a screened hybrid. A quadrupole coupling, as NMR sees it, is C_Q = eQV_zz/h, where V_zz is the largest principal value in size of the electric field gradient at the nucleus, with the atoms at rest and no spin. η is that tensor's asymmetry, from 0 to 1, and near 1 the sign of C_Q means little. Q is 2.85783 for ²H, −25.58 for ¹⁷O, 772 for ¹¹⁵In, 107 for ⁷¹Ga and 122 for ⁶⁷Zn, in mb (Pyykkö, Mol. Phys. 116, 1328, 2018), the last good to 8%. The cores are frozen, so their polarisation is left out. The atoms described are any H, any hydroxyl's O, the nearest metal to any H on metal and, where electrons are trapped, the nearby metal or pair of metals whose spheres gain most s electrons in r²SCAN. Beside an H, those must also match the metals that hold the electrons in our DFT code. If that leaves no O or no metal, the most changed one is added, which is that within 4 Å whose 1s level the defect moves most, up or down. In, Ga and Zn count as bonded to O within 2.65, 2.35 and 2.5 Å, and to H within 2.45, 2.2 and 2.25, and H to O within 1.3. Against PySCF's r²SCAN with all electrons in 11 small molecules, the gradients at In, Ga and Zn were on average 10 to 12% too small with the usual potentials, and 2 to 4% with semicore ones, which free the next s and p shells. With either they were about 4% too small at O, and 3% too large at H. In four cells of amorphous InGaZnO₄, semicore potentials raised In's by 10%, Ga's by 9% and Zn's by 4%. No value here is corrected for that. In five defects' cells with the usual potentials, a cutoff of 600 eV or four k-points moved an element's in r²SCAN by under 1% on average. No larger cell was tried, and no second code has repeated a film. Against seven measured couplings of Zn, Ga and O in crystalline oxides and hydroxides, r²SCAN's median miss was 20%, which misses our bar of 15%, LAK's 20% and HSE06's 18%. r²SCAN's were 20 to 26% too small at three Ga, 43% at the one Zn, and up to 17% too large at three O. With semicore potentials, which we tried afterwards, its median miss was 18%. We found none at In or H, or in a film."], "members": [{"r²SCAN": 0.271, "LAK": 0.27, "HSE06": 0.272}, {"HSE06": 0.253}, {"r²SCAN": 0.24, "LAK": 0.239, "HSE06": 0.241}, {"r²SCAN": 0.247, "LAK": 0.245, "HSE06": 0.249}, {"note": "Its form lies over another that a wider search found at its site."}, {"r²SCAN": 0.117, "LAK": 0.112, "HSE06": 0.116}, {"note": "Its form leaves a lasting rearrangement of the film.", "r²SCAN": 0.284, "LAK": 0.284, "HSE06": 0.286}, {"HSE06": 0.253}, {"note": "Its form leaves a lasting rearrangement of the film.", "r²SCAN": 0.246, "LAK": 0.245, "HSE06": 0.247}, {"r²SCAN": 0.216, "LAK": 0.214, "HSE06": 0.216}, {"r²SCAN": 0.241, "LAK": 0.239, "HSE06": 0.243}, {"r²SCAN": 0.184, "LAK": 0.182, "HSE06": 0.183}, {"note": "Its form leaves a lasting rearrangement of the film.", "r²SCAN": 0.241, "LAK": 0.24, "HSE06": 0.242}, {"note": "Its form leaves a lasting rearrangement of the film.", "r²SCAN": 0.285, "LAK": 0.285, "HSE06": 0.286}, {"note": "Its form leaves a lasting rearrangement of the film."}, {"r²SCAN": 0.25, "LAK": 0.249}, {"note": "Its form lies over another that a wider search found at its site.", "r²SCAN": 0.272, "LAK": 0.272, "HSE06": 0.273}, {"note": "Its form leaves a lasting rearrangement of the film.", "r²SCAN": 0.161, "LAK": 0.157, "HSE06": 0.16}, {"note": "Its form lies over another that a wider search found at its site."}, {"note": "Its form leaves a lasting rearrangement of the film.", "r²SCAN": 0.208, "LAK": 0.206, "HSE06": 0.209}, {"note": "Its form leaves a lasting rearrangement of the film.", "r²SCAN": 0.274, "LAK": 0.274, "HSE06": 0.275}, {"r²SCAN": 0.261, "LAK": 0.26, "HSE06": 0.261}, {"r²SCAN": 0.239, "LAK": 0.238, "HSE06": 0.24}, {"HSE06": 0.256}, {"r²SCAN": 0.155, "LAK": 0.151, "HSE06": 0.155}, {"note": "Its form leaves a lasting rearrangement of the film.", "r²SCAN": 0.257, "LAK": 0.256, "HSE06": 0.258}, {"note": "Its form lies over another that a wider search found at its site.", "r²SCAN": 0.287, "LAK": 0.287}, {"note": "Its form leaves a lasting rearrangement of the film.", "r²SCAN": 0.216, "LAK": 0.214, "HSE06": 0.216}, {"note": "Its form lies over another that a wider search found at its site.", "r²SCAN": 0.277, "LAK": 0.276, "HSE06": 0.279}, {"r²SCAN": 0.241, "LAK": 0.24, "HSE06": 0.243}, {"r²SCAN": 0.27, "LAK": 0.27, "HSE06": 0.271}, {"r²SCAN": 0.292, "LAK": 0.292, "HSE06": 0.293}, {"r²SCAN": 0.203, "LAK": 0.201, "HSE06": 0.204}, {"note": "Its form lies over another that a wider search found at its site.", "r²SCAN": 0.238, "LAK": 0.237, "HSE06": 0.24}, {"r²SCAN": 0.195, "LAK": 0.193, "HSE06": 0.195}, {"r²SCAN": 0.2, "LAK": 0.197, "HSE06": 0.201}, {"r²SCAN": 0.209, "LAK": 0.207, "HSE06": 0.21}, {"note": "Its form leaves a lasting rearrangement of the film.", "r²SCAN": 0.226, "LAK": 0.225, "HSE06": 0.227}, {"note": "Its form leaves a lasting rearrangement of the film.", "r²SCAN": 0.266, "LAK": 0.266, "HSE06": 0.268}, {"note": "Its form lies over another that a wider search found at its site.", "r²SCAN": 0.235}, {"note": "Its form leaves a lasting rearrangement of the film.", "r²SCAN": 0.245, "LAK": 0.244, "HSE06": 0.246}, {"note": "Its form leaves a lasting rearrangement of the film.", "r²SCAN": 0.129, "LAK": 0.124, "HSE06": 0.128}, {"r²SCAN": 0.281, "LAK": 0.281, "HSE06": 0.282}, {"r²SCAN": 0.282, "LAK": 0.282, "HSE06": 0.284}, {"note": "Its form leaves a lasting rearrangement of the film."}, {"r²SCAN": 0.22, "LAK": 0.219, "HSE06": 0.22}, {"r²SCAN": 0.207, "LAK": 0.205, "HSE06": 0.207}, {"note": "Its form lies over another that a wider search found at its site.", "r²SCAN": 0.255, "LAK": 0.253, "HSE06": 0.256}, {"r²SCAN": 0.223, "LAK": 0.221, "HSE06": 0.224}, {"note": "Its form leaves a lasting rearrangement of the film.", "r²SCAN": 0.29, "LAK": 0.29, "HSE06": 0.292}, {"r²SCAN": 0.176, "LAK": 0.173, "HSE06": 0.176}, {"r²SCAN": 0.227, "LAK": 0.226, "HSE06": 0.228}, {"r²SCAN": 0.275, "LAK": 0.276, "HSE06": 0.277}, {"note": "Its form lies over another that a wider search found at its site.", "LAK": 0.228}, {"note": "Its form leaves a lasting rearrangement of the film.", "r²SCAN": 0.288, "LAK": 0.288, "HSE06": 0.29}, {"note": "Its form leaves a lasting rearrangement of the film. Its form lies over another that a wider search found at its site. Its form relaxes to another structure in HSE06.", "r²SCAN": 0.218, "LAK": 0.217, "HSE06": 0.219}, {"note": "Its form leaves a lasting rearrangement of the film."}, {"note": "Its form leaves a lasting rearrangement of the film. Its form lies over another that a wider search found at its site.", "r²SCAN": 0.253}, {"r²SCAN": 0.311, "LAK": 0.312, "HSE06": 0.313}, {"r²SCAN": 0.228, "LAK": 0.227}, {"note": "Its form lies over another that a wider search found at its site."}, {"r²SCAN": 0.193, "LAK": 0.191, "HSE06": 0.194}, {"note": "Its form lies over another that a wider search found at its site.", "r²SCAN": 0.25, "LAK": 0.25}, {"note": "Its form leaves a lasting rearrangement of the film.", "r²SCAN": 0.2, "LAK": 0.198, "HSE06": 0.2}, {"r²SCAN": 0.247, "LAK": 0.246, "HSE06": 0.248}]}, {"quantity": "the size of ²H's C_Q at a hydroxyl's H at charge −1 (with two electrons trapped on metals), in MHz", "methods_and_checks": ["Plane-wave PAW DFT in VASP 6.6.1, with the potentials In_d, Ga_d_GW, Zn, O and H, at 450 eV, in a periodic amorphous cell of about 72 metal atoms, made self-consistent at the one k-point (¼, ¼, ¼). Each run begins with a rough one in PBEsol, which in a charged cell gives a BRMIX warning, as it starts from neutral atoms. Every run is a single point at a structure that r²SCAN relaxed in our DFT code, in a cell that a learned potential had quenched. A defect's structure is a minimum from a search about one site. It needn't be the lowest there, nor its charge the stable one. The cell has one defect for about 100 O, and a uniform background cancels any charge. Its O are matched to the perfect film's by the least movement, which also names any vacant site, and a distance from the defect is from the nearest of that site and its H. r²SCAN and LAK are meta-GGAs, and HSE06 is a screened hybrid. A quadrupole coupling, as NMR sees it, is C_Q = eQV_zz/h, where V_zz is the largest principal value in size of the electric field gradient at the nucleus, with the atoms at rest and no spin. η is that tensor's asymmetry, from 0 to 1, and near 1 the sign of C_Q means little. Q is 2.85783 for ²H, −25.58 for ¹⁷O, 772 for ¹¹⁵In, 107 for ⁷¹Ga and 122 for ⁶⁷Zn, in mb (Pyykkö, Mol. Phys. 116, 1328, 2018), the last good to 8%. The cores are frozen, so their polarisation is left out. The atoms described are any H, any hydroxyl's O, the nearest metal to any H on metal and, where electrons are trapped, the nearby metal or pair of metals whose spheres gain most s electrons in r²SCAN. Beside an H, those must also match the metals that hold the electrons in our DFT code. If that leaves no O or no metal, the most changed one is added, which is that within 4 Å whose 1s level the defect moves most, up or down. In, Ga and Zn count as bonded to O within 2.65, 2.35 and 2.5 Å, and to H within 2.45, 2.2 and 2.25, and H to O within 1.3. Against PySCF's r²SCAN with all electrons in 11 small molecules, the gradients at In, Ga and Zn were on average 10 to 12% too small with the usual potentials, and 2 to 4% with semicore ones, which free the next s and p shells. With either they were about 4% too small at O, and 3% too large at H. In four cells of amorphous InGaZnO₄, semicore potentials raised In's by 10%, Ga's by 9% and Zn's by 4%. No value here is corrected for that. In five defects' cells with the usual potentials, a cutoff of 600 eV or four k-points moved an element's in r²SCAN by under 1% on average. No larger cell was tried, and no second code has repeated a film. Against seven measured couplings of Zn, Ga and O in crystalline oxides and hydroxides, r²SCAN's median miss was 20%, which misses our bar of 15%, LAK's 20% and HSE06's 18%. r²SCAN's were 20 to 26% too small at three Ga, 43% at the one Zn, and up to 17% too large at three O. With semicore potentials, which we tried afterwards, its median miss was 18%. We found none at In or H, or in a film."], "members": [{"note": "Its form is shallow in r²SCAN, and may ionise in a larger cell. Its form leaves a lasting rearrangement of the film. Its form lies over another that a wider search found at its site. Its form is of a sort that in HSE06 is almost never as stable as charge +1, except in Ga-rich films with no In.", "r²SCAN": 0.257, "LAK": 0.256, "HSE06": 0.258}, {"note": "Its form lies over another that a wider search found at its site. Its form is of a sort that in HSE06 is almost never as stable as charge +1, except in Ga-rich films with no In.", "r²SCAN": 0.3, "LAK": 0.301, "HSE06": 0.303}, {"note": "Its form leaves a lasting rearrangement of the film. Its form is of a sort that in HSE06 is almost never as stable as charge +1, except in Ga-rich films with no In."}, {"note": "Its form is shallow in r²SCAN, and may ionise in a larger cell. Its form lies over another that a wider search found at its site. Its form is of a sort that in HSE06 is almost never as stable as charge +1, except in Ga-rich films with no In.", "r²SCAN": 0.276, "LAK": 0.275, "HSE06": 0.277}, {"note": "Its form is shallow in r²SCAN, and may ionise in a larger cell. Its form leaves a lasting rearrangement of the film. Its form is of a sort that in HSE06 is almost never as stable as charge +1, except in Ga-rich films with no In.", "r²SCAN": 0.253}, {"note": "Its form leaves a lasting rearrangement of the film. Its form is of a sort that in HSE06 is almost never as stable as charge +1, except in Ga-rich films with no In.", "r²SCAN": 0.246, "LAK": 0.245, "HSE06": 0.248}, {"note": "Its form leaves a lasting rearrangement of the film. Its form is of a sort that in HSE06 is almost never as stable as charge +1, except in Ga-rich films with no In."}, {"note": "Its form is shallow in r²SCAN, and may ionise in a larger cell. Its form is of a sort that in HSE06 is almost never as stable as charge +1, except in Ga-rich films with no In."}, {"note": "Its form is shallow in r²SCAN, and may ionise in a larger cell. Its form is of a sort that in HSE06 is almost never as stable as charge +1, except in Ga-rich films with no In.", "r²SCAN": 0.223, "LAK": 0.222, "HSE06": 0.225}, {"note": "Its form is shallow in r²SCAN, and may ionise in a larger cell. Its form is of a sort that in HSE06 is almost never as stable as charge +1, except in Ga-rich films with no In.", "r²SCAN": 0.284, "LAK": 0.285, "HSE06": 0.287}, {"note": "Its form is shallow in r²SCAN, and may ionise in a larger cell. Its form leaves a lasting rearrangement of the film. Its form lies over another that a wider search found at its site. Its form is of a sort that in HSE06 is almost never as stable as charge +1, except in Ga-rich films with no In.", "r²SCAN": 0.244, "LAK": 0.244, "HSE06": 0.246}, {"note": "Its form is shallow in r²SCAN, and may ionise in a larger cell. Its form lies over another that a wider search found at its site. Its form is of a sort that in HSE06 is almost never as stable as charge +1, except in Ga-rich films with no In.", "r²SCAN": 0.206, "LAK": 0.205, "HSE06": 0.207}, {"note": "Its form is of a sort that in HSE06 is almost never as stable as charge +1, except in Ga-rich films with no In.", "r²SCAN": 0.296, "LAK": 0.296, "HSE06": 0.298}, {"note": "Its form leaves a lasting rearrangement of the film. Its form is of a sort that in HSE06 is almost never as stable as charge +1, except in Ga-rich films with no In.", "r²SCAN": 0.265, "LAK": 0.264, "HSE06": 0.268}, {"note": "Its form leaves a lasting rearrangement of the film. Its form is of a sort that in HSE06 is almost never as stable as charge +1, except in Ga-rich films with no In.", "r²SCAN": 0.255, "HSE06": 0.258}, {"note": "Its form leaves a lasting rearrangement of the film. Its form is of a sort that in HSE06 is almost never as stable as charge +1, except in Ga-rich films with no In.", "r²SCAN": 0.178, "LAK": 0.175, "HSE06": 0.179}, {"note": "Its form is of a sort that in HSE06 is almost never as stable as charge +1, except in Ga-rich films with no In.", "r²SCAN": 0.264, "LAK": 0.263, "HSE06": 0.266}, {"note": "Its form leaves a lasting rearrangement of the film. Its form is of a sort that in HSE06 is almost never as stable as charge +1, except in Ga-rich films with no In.", "r²SCAN": 0.242, "LAK": 0.242, "HSE06": 0.243}, {"note": "Its form leaves a lasting rearrangement of the film. Its form lies over another that a wider search found at its site. Its form is of a sort that in HSE06 is almost never as stable as charge +1, except in Ga-rich films with no In.", "r²SCAN": 0.277, "LAK": 0.277, "HSE06": 0.279}, {"note": "Its form leaves a lasting rearrangement of the film. Its form is of a sort that in HSE06 is almost never as stable as charge +1, except in Ga-rich films with no In.", "r²SCAN": 0.293, "LAK": 0.293, "HSE06": 0.294}, {"note": "Its form leaves a lasting rearrangement of the film. Its form is of a sort that in HSE06 is almost never as stable as charge +1, except in Ga-rich films with no In.", "r²SCAN": 0.181, "LAK": 0.177, "HSE06": 0.18}, {"note": "Its form is of a sort that in HSE06 is almost never as stable as charge +1, except in Ga-rich films with no In.", "r²SCAN": 0.266, "LAK": 0.266, "HSE06": 0.267}, {"note": "Its form is of a sort that in HSE06 is almost never as stable as charge +1, except in Ga-rich films with no In.", "r²SCAN": 0.278, "LAK": 0.278, "HSE06": 0.28}, {"note": "Its form leaves a lasting rearrangement of the film. Its form lies over another that a wider search found at its site. Its form is of a sort that in HSE06 is almost never as stable as charge +1, except in Ga-rich films with no In.", "r²SCAN": 0.284, "LAK": 0.285, "HSE06": 0.285}, {"note": "Its form is shallow in r²SCAN, and may ionise in a larger cell. Its form leaves a lasting rearrangement of the film. Its form is of a sort that in HSE06 is almost never as stable as charge +1, except in Ga-rich films with no In.", "r²SCAN": 0.276, "LAK": 0.276, "HSE06": 0.277}, {"note": "Its form is shallow in r²SCAN, and may ionise in a larger cell. Its form leaves a lasting rearrangement of the film. Its form lies over another that a wider search found at its site. Its form is of a sort that in HSE06 is almost never as stable as charge +1, except in Ga-rich films with no In.", "r²SCAN": 0.25, "LAK": 0.25}, {"note": "Its form leaves a lasting rearrangement of the film. Its form is of a sort that in HSE06 is almost never as stable as charge +1, except in Ga-rich films with no In.", "r²SCAN": 0.247, "LAK": 0.246, "HSE06": 0.249}, {"note": "Its form is shallow in r²SCAN, and may ionise in a larger cell. Its form is of a sort that in HSE06 is almost never as stable as charge +1, except in Ga-rich films with no In.", "r²SCAN": 0.207, "LAK": 0.205, "HSE06": 0.207}, {"note": "Its form is shallow in r²SCAN, and may ionise in a larger cell. Its form leaves a lasting rearrangement of the film. Its form is of a sort that in HSE06 is almost never as stable as charge +1, except in Ga-rich films with no In.", "r²SCAN": 0.233, "HSE06": 0.233}, {"note": "Its form is shallow in r²SCAN, and may ionise in a larger cell. Its form leaves a lasting rearrangement of the film. Its form is of a sort that in HSE06 is almost never as stable as charge +1, except in Ga-rich films with no In.", "r²SCAN": 0.207, "LAK": 0.205, "HSE06": 0.208}, {"note": "Its form is shallow in r²SCAN, and may ionise in a larger cell. Its form is of a sort that in HSE06 is almost never as stable as charge +1, except in Ga-rich films with no In.", "r²SCAN": 0.244, "LAK": 0.243, "HSE06": 0.244}, {"note": "Its form leaves a lasting rearrangement of the film. Its form is of a sort that in HSE06 is almost never as stable as charge +1, except in Ga-rich films with no In.", "r²SCAN": 0.292, "LAK": 0.292, "HSE06": 0.293}, {"note": "Its form is shallow in r²SCAN, and may ionise in a larger cell. Its form is of a sort that in HSE06 is almost never as stable as charge +1, except in Ga-rich films with no In.", "r²SCAN": 0.158, "LAK": 0.154, "HSE06": 0.158}, {"note": "Its form is shallow in r²SCAN, and may ionise in a larger cell. Its form leaves a lasting rearrangement of the film. Its form is of a sort that in HSE06 is almost never as stable as charge +1, except in Ga-rich films with no In.", "r²SCAN": 0.266, "LAK": 0.265, "HSE06": 0.267}, {"note": "Its form leaves a lasting rearrangement of the film. Its form is of a sort that in HSE06 is almost never as stable as charge +1, except in Ga-rich films with no In.", "LAK": 0.227}, {"note": "Its form is shallow in r²SCAN, and may ionise in a larger cell. Its form is of a sort that in HSE06 is almost never as stable as charge +1, except in Ga-rich films with no In.", "r²SCAN": 0.301, "LAK": 0.302, "HSE06": 0.302}, {"note": "Its form is shallow in r²SCAN, and may ionise in a larger cell. Its form lies over another that a wider search found at its site. Its form is of a sort that in HSE06 is almost never as stable as charge +1, except in Ga-rich films with no In.", "r²SCAN": 0.265, "LAK": 0.265, "HSE06": 0.266}, {"note": "Its form is of a sort that in HSE06 is almost never as stable as charge +1, except in Ga-rich films with no In.", "r²SCAN": 0.275, "LAK": 0.275, "HSE06": 0.278}, {"note": "Its form leaves a lasting rearrangement of the film. Its form lies over another that a wider search found at its site. Its form is of a sort that in HSE06 is almost never as stable as charge +1, except in Ga-rich films with no In.", "r²SCAN": 0.268, "LAK": 0.267, "HSE06": 0.269}, {"note": "Its form leaves a lasting rearrangement of the film. Its form is of a sort that in HSE06 is almost never as stable as charge +1, except in Ga-rich films with no In. Its form relaxes to another structure in HSE06.", "r²SCAN": 0.239, "LAK": 0.238, "HSE06": 0.241}, {"note": "Its form is of a sort that in HSE06 is almost never as stable as charge +1, except in Ga-rich films with no In.", "r²SCAN": 0.209, "LAK": 0.206, "HSE06": 0.21}, {"note": "Its form leaves a lasting rearrangement of the film. Its form is of a sort that in HSE06 is almost never as stable as charge +1, except in Ga-rich films with no In.", "r²SCAN": 0.215, "LAK": 0.214, "HSE06": 0.216}, {"note": "Its form is of a sort that in HSE06 is almost never as stable as charge +1, except in Ga-rich films with no In.", "r²SCAN": 0.216, "LAK": 0.214, "HSE06": 0.217}, {"note": "Its form is shallow in r²SCAN, and may ionise in a larger cell. Its form leaves a lasting rearrangement of the film. Its form is of a sort that in HSE06 is almost never as stable as charge +1, except in Ga-rich films with no In."}, {"note": "Its form is shallow in r²SCAN, and may ionise in a larger cell. Its form leaves a lasting rearrangement of the film. Its form is of a sort that in HSE06 is almost never as stable as charge +1, except in Ga-rich films with no In. Its form relaxes to another structure in HSE06.", "LAK": 0.25, "HSE06": 0.253}, {"note": "Its form is shallow in r²SCAN, and may ionise in a larger cell. Its form is of a sort that in HSE06 is almost never as stable as charge +1, except in Ga-rich films with no In.", "r²SCAN": 0.293, "LAK": 0.294, "HSE06": 0.294}, {"note": "Its form is of a sort that in HSE06 is almost never as stable as charge +1, except in Ga-rich films with no In.", "r²SCAN": 0.188, "LAK": 0.186, "HSE06": 0.189}, {"note": "Its form is of a sort that in HSE06 is almost never as stable as charge +1, except in Ga-rich films with no In.", "r²SCAN": 0.209, "LAK": 0.207, "HSE06": 0.21}, {"note": "Its form is shallow in r²SCAN, and may ionise in a larger cell. Its form leaves a lasting rearrangement of the film. Its form lies over another that a wider search found at its site. Its form is of a sort that in HSE06 is almost never as stable as charge +1, except in Ga-rich films with no In.", "r²SCAN": 0.26, "LAK": 0.258, "HSE06": 0.262}, {"note": "Its form is shallow in r²SCAN, and may ionise in a larger cell. Its form leaves a lasting rearrangement of the film. Its form lies over another that a wider search found at its site. Its form is of a sort that in HSE06 is almost never as stable as charge +1, except in Ga-rich films with no In.", "r²SCAN": 0.226, "LAK": 0.224, "HSE06": 0.228}, {"note": "Its form leaves a lasting rearrangement of the film. Its form is of a sort that in HSE06 is almost never as stable as charge +1, except in Ga-rich films with no In.", "r²SCAN": 0.203, "LAK": 0.2, "HSE06": 0.203}, {"note": "Its form is shallow in r²SCAN, and may ionise in a larger cell. Its form leaves a lasting rearrangement of the film. Its form is of a sort that in HSE06 is almost never as stable as charge +1, except in Ga-rich films with no In. Its form relaxes to another structure in HSE06.", "LAK": 0.233, "HSE06": 0.235}, {"note": "Its form is shallow in r²SCAN, and may ionise in a larger cell. Its form is of a sort that in HSE06 is almost never as stable as charge +1, except in Ga-rich films with no In. Its form relaxes to another structure in HSE06.", "r²SCAN": 0.171, "LAK": 0.168, "HSE06": 0.172}, {"note": "Its form is shallow in r²SCAN, and may ionise in a larger cell. Its form lies over another that a wider search found at its site. Its form is of a sort that in HSE06 is almost never as stable as charge +1, except in Ga-rich films with no In."}, {"note": "Its form is shallow in r²SCAN, and may ionise in a larger cell. Its form leaves a lasting rearrangement of the film. Its form is of a sort that in HSE06 is almost never as stable as charge +1, except in Ga-rich films with no In.", "r²SCAN": 0.258, "LAK": 0.257, "HSE06": 0.26}, {"note": "Its form leaves a lasting rearrangement of the film. Its form lies over another that a wider search found at its site. Its form is of a sort that in HSE06 is almost never as stable as charge +1, except in Ga-rich films with no In.", "r²SCAN": 0.198, "LAK": 0.195, "HSE06": 0.199}, {"note": "Its form leaves a lasting rearrangement of the film. Its form is of a sort that in HSE06 is almost never as stable as charge +1, except in Ga-rich films with no In."}, {"note": "Its form is shallow in r²SCAN, and may ionise in a larger cell. Its form leaves a lasting rearrangement of the film. Its form is of a sort that in HSE06 is almost never as stable as charge +1, except in Ga-rich films with no In.", "r²SCAN": 0.277, "LAK": 0.277, "HSE06": 0.28}, {"note": "Its form is shallow in r²SCAN, and may ionise in a larger cell. Its form leaves a lasting rearrangement of the film. Its form is of a sort that in HSE06 is almost never as stable as charge +1, except in Ga-rich films with no In.", "r²SCAN": 0.227, "LAK": 0.227}, {"note": "Its form leaves a lasting rearrangement of the film. Its form is of a sort that in HSE06 is almost never as stable as charge +1, except in Ga-rich films with no In.", "r²SCAN": 0.26, "LAK": 0.259, "HSE06": 0.261}, {"note": "Its form is shallow in r²SCAN, and may ionise in a larger cell. Its form leaves a lasting rearrangement of the film. Its form is of a sort that in HSE06 is almost never as stable as charge +1, except in Ga-rich films with no In."}, {"note": "Its form leaves a lasting rearrangement of the film. Its form is of a sort that in HSE06 is almost never as stable as charge +1, except in Ga-rich films with no In.", "r²SCAN": 0.205, "LAK": 0.203, "HSE06": 0.205}, {"note": "Its form leaves a lasting rearrangement of the film. Its form is of a sort that in HSE06 is almost never as stable as charge +1, except in Ga-rich films with no In.", "r²SCAN": 0.218, "LAK": 0.216, "HSE06": 0.219}, {"note": "Its form leaves a lasting rearrangement of the film. Its form lies over another that a wider search found at its site. Its form is of a sort that in HSE06 is almost never as stable as charge +1, except in Ga-rich films with no In.", "r²SCAN": 0.176, "LAK": 0.172, "HSE06": 0.176}]}, {"quantity": "the size of ¹¹⁵In's C_Q at a metal with a share of the trapped electrons at charge −1 (with two electrons trapped on metals), in MHz", "methods_and_checks": ["Plane-wave PAW DFT in VASP 6.6.1, with the potentials In_d, Ga_d_GW, Zn, O and H, at 450 eV, in a periodic amorphous cell of about 72 metal atoms, made self-consistent at the one k-point (¼, ¼, ¼). Each run begins with a rough one in PBEsol, which in a charged cell gives a BRMIX warning, as it starts from neutral atoms. Every run is a single point at a structure that r²SCAN relaxed in our DFT code, in a cell that a learned potential had quenched. A defect's structure is a minimum from a search about one site. It needn't be the lowest there, nor its charge the stable one. The cell has one defect for about 100 O, and a uniform background cancels any charge. Its O are matched to the perfect film's by the least movement, which also names any vacant site, and a distance from the defect is from the nearest of that site and its H. r²SCAN and LAK are meta-GGAs, and HSE06 is a screened hybrid. A quadrupole coupling, as NMR sees it, is C_Q = eQV_zz/h, where V_zz is the largest principal value in size of the electric field gradient at the nucleus, with the atoms at rest and no spin. η is that tensor's asymmetry, from 0 to 1, and near 1 the sign of C_Q means little. Q is 2.85783 for ²H, −25.58 for ¹⁷O, 772 for ¹¹⁵In, 107 for ⁷¹Ga and 122 for ⁶⁷Zn, in mb (Pyykkö, Mol. Phys. 116, 1328, 2018), the last good to 8%. The cores are frozen, so their polarisation is left out. The atoms described are any H, any hydroxyl's O, the nearest metal to any H on metal and, where electrons are trapped, the nearby metal or pair of metals whose spheres gain most s electrons in r²SCAN. Beside an H, those must also match the metals that hold the electrons in our DFT code. If that leaves no O or no metal, the most changed one is added, which is that within 4 Å whose 1s level the defect moves most, up or down. In, Ga and Zn count as bonded to O within 2.65, 2.35 and 2.5 Å, and to H within 2.45, 2.2 and 2.25, and H to O within 1.3. Against PySCF's r²SCAN with all electrons in 11 small molecules, the gradients at In, Ga and Zn were on average 10 to 12% too small with the usual potentials, and 2 to 4% with semicore ones, which free the next s and p shells. With either they were about 4% too small at O, and 3% too large at H. In four cells of amorphous InGaZnO₄, semicore potentials raised In's by 10%, Ga's by 9% and Zn's by 4%. No value here is corrected for that. In five defects' cells with the usual potentials, a cutoff of 600 eV or four k-points moved an element's in r²SCAN by under 1% on average. No larger cell was tried, and no second code has repeated a film. Against seven measured couplings of Zn, Ga and O in crystalline oxides and hydroxides, r²SCAN's median miss was 20%, which misses our bar of 15%, LAK's 20% and HSE06's 18%. r²SCAN's were 20 to 26% too small at three Ga, 43% at the one Zn, and up to 17% too large at three O. With semicore potentials, which we tried afterwards, its median miss was 18%. We found none at In or H, or in a film."], "members": [{"note": "Its form is shallow in r²SCAN, and may ionise in a larger cell. Its form leaves a lasting rearrangement of the film. Its form lies over another that a wider search found at its site. Its form is of a sort that in HSE06 is almost never as stable as charge +1, except in Ga-rich films with no In.", "r²SCAN": 186.0, "LAK": 192.0, "HSE06": 201.0}, {"note": "Its form leaves a lasting rearrangement of the film. Its form is of a sort that in HSE06 is almost never as stable as charge +1, except in Ga-rich films with no In."}, {"note": "Its form leaves a lasting rearrangement of the film. Its form is of a sort that in HSE06 is almost never as stable as charge +1, except in Ga-rich films with no In."}, {"member": "cell 1, site 77, In 13 (5 O)", "note": "Its form is shallow in r²SCAN, and may ionise in a larger cell. Its form lies over another that a wider search found at its site. Its form is of a sort that in HSE06 is almost never as stable as charge +1, except in Ga-rich films with no In.", "r²SCAN": 257.0, "HSE06": 277.0}, {"member": "cell 1, site 81, In 18 (4 O)", "note": "Its form is shallow in r²SCAN, and may ionise in a larger cell. Its form leaves a lasting rearrangement of the film. Its form is of a sort that in HSE06 is almost never as stable as charge +1, except in Ga-rich films with no In.", "r²SCAN": 205.0, "LAK": 211.0, "HSE06": 220.0}, {"member": "cell 1, site 94, In 17 (2 O)", "note": "Its form leaves a lasting rearrangement of the film. Its form is of a sort that in HSE06 is almost never as stable as charge +1, except in Ga-rich films with no In.", "LAK": 305.0, "HSE06": 312.0}, {"member": "cell 1, site 97, In 1 (2 O)", "note": "Its form leaves a lasting rearrangement of the film. Its form is of a sort that in HSE06 is almost never as stable as charge +1, except in Ga-rich films with no In.", "r²SCAN": 311.0, "LAK": 312.0, "HSE06": 323.0}, {"member": "cell 1, site 98, In 14 (4 O)", "note": "Its form is shallow in r²SCAN, and may ionise in a larger cell. Its form is of a sort that in HSE06 is almost never as stable as charge +1, except in Ga-rich films with no In."}, {"member": "cell 2, site 100, In 7 (4 O)", "note": "Its form is shallow in r²SCAN, and may ionise in a larger cell. Its form is of a sort that in HSE06 is almost never as stable as charge +1, except in Ga-rich films with no In.", "r²SCAN": 237.0, "LAK": 248.0, "HSE06": 255.0}, {"member": "cell 2, site 132, In 1 (4 O)", "note": "Its form is shallow in r²SCAN, and may ionise in a larger cell. Its form is of a sort that in HSE06 is almost never as stable as charge +1, except in Ga-rich films with no In.", "r²SCAN": 413.0, "LAK": 423.0, "HSE06": 436.0}, {"member": "cell 2, site 134, In 9 (4 O)", "note": "Its form is shallow in r²SCAN, and may ionise in a larger cell. Its form leaves a lasting rearrangement of the film. Its form lies over another that a wider search found at its site. Its form is of a sort that in HSE06 is almost never as stable as charge +1, except in Ga-rich films with no In.", "r²SCAN": 371.0, "LAK": 385.0, "HSE06": 399.0}, {"note": "Its form is shallow in r²SCAN, and may ionise in a larger cell. Its form lies over another that a wider search found at its site. Its form is of a sort that in HSE06 is almost never as stable as charge +1, except in Ga-rich films with no In.", "HSE06": 134.0}, {"member": "cell 2, site 148, In 13 (5 O)", "note": "Its form is of a sort that in HSE06 is almost never as stable as charge +1, except in Ga-rich films with no In.", "r²SCAN": 188.0, "LAK": 194.0, "HSE06": 202.0}, {"member": "cell 2, site 148, In 18 (4 O)", "note": "Its form is of a sort that in HSE06 is almost never as stable as charge +1, except in Ga-rich films with no In.", "LAK": 235.0, "HSE06": 237.0}, {"member": "cell 2, site 164, In 0 (4 O)", "note": "Its form leaves a lasting rearrangement of the film. Its form is of a sort that in HSE06 is almost never as stable as charge +1, except in Ga-rich films with no In.", "r²SCAN": 178.0, "LAK": 176.0, "HSE06": 185.0}, {"member": "cell 2, site 164, In 8 (3 O)", "note": "Its form leaves a lasting rearrangement of the film. Its form is of a sort that in HSE06 is almost never as stable as charge +1, except in Ga-rich films with no In.", "r²SCAN": 400.0, "LAK": 410.0, "HSE06": 424.0}, {"member": "cell 2, site 83, In 21 (3 O)", "note": "Its form leaves a lasting rearrangement of the film. Its form is of a sort that in HSE06 is almost never as stable as charge +1, except in Ga-rich films with no In.", "r²SCAN": 238.0, "LAK": 254.0, "HSE06": 259.0}, {"member": "cell 2, site 89, In 21 (3 O)", "note": "Its form leaves a lasting rearrangement of the film. Its form is of a sort that in HSE06 is almost never as stable as charge +1, except in Ga-rich films with no In.", "r²SCAN": 406.0, "LAK": 417.0, "HSE06": 430.0}, {"member": "cell 3, site 109, In 16 (4 O)", "note": "Its form is of a sort that in HSE06 is almost never as stable as charge +1, except in Ga-rich films with no In.", "r²SCAN": 476.0, "LAK": 488.0, "HSE06": 507.0}, {"member": "cell 3, site 110, In 15 (4 O)", "note": "Its form leaves a lasting rearrangement of the film. Its form is of a sort that in HSE06 is almost never as stable as charge +1, except in Ga-rich films with no In.", "r²SCAN": 299.0, "LAK": 309.0, "HSE06": 319.0}, {"note": "Its form leaves a lasting rearrangement of the film. Its form lies over another that a wider search found at its site. Its form is of a sort that in HSE06 is almost never as stable as charge +1, except in Ga-rich films with no In.", "r²SCAN": 340.0, "LAK": 353.0, "HSE06": 357.0}, {"note": "Its form leaves a lasting rearrangement of the film. Its form lies over another that a wider search found at its site. Its form is of a sort that in HSE06 is almost never as stable as charge +1, except in Ga-rich films with no In.", "HSE06": 131.0}, {"note": "Its form leaves a lasting rearrangement of the film. Its form is of a sort that in HSE06 is almost never as stable as charge +1, except in Ga-rich films with no In.", "r²SCAN": 390.0, "LAK": 391.0, "HSE06": 410.0}, {"note": "Its form leaves a lasting rearrangement of the film. Its form is of a sort that in HSE06 is almost never as stable as charge +1, except in Ga-rich films with no In.", "LAK": 299.0, "HSE06": 305.0}, {"note": "Its form leaves a lasting rearrangement of the film. Its form is of a sort that in HSE06 is almost never as stable as charge +1, except in Ga-rich films with no In.", "r²SCAN": 215.0, "LAK": 231.0, "HSE06": 229.0}, {"member": "cell 4, site 102, In 13 (4 O)", "note": "Its form is shallow in r²SCAN, and may ionise in a larger cell. Its form leaves a lasting rearrangement of the film. Its form is of a sort that in HSE06 is almost never as stable as charge +1, except in Ga-rich films with no In.", "r²SCAN": 134.0, "LAK": 141.0, "HSE06": 149.0}, {"member": "cell 4, site 102, In 14 (4 O)", "note": "Its form is shallow in r²SCAN, and may ionise in a larger cell. Its form leaves a lasting rearrangement of the film. Its form is of a sort that in HSE06 is almost never as stable as charge +1, except in Ga-rich films with no In.", "r²SCAN": 346.0, "LAK": 353.0, "HSE06": 376.0}, {"member": "cell 4, site 106, In 13 (4 O)", "note": "Its form is shallow in r²SCAN, and may ionise in a larger cell. Its form leaves a lasting rearrangement of the film. Its form lies over another that a wider search found at its site. Its form is of a sort that in HSE06 is almost never as stable as charge +1, except in Ga-rich films with no In.", "r²SCAN": 242.0, "LAK": 249.0, "HSE06": 264.0}, {"member": "cell 4, site 122, In 14 (4 O)", "note": "Its form leaves a lasting rearrangement of the film. Its form is of a sort that in HSE06 is almost never as stable as charge +1, except in Ga-rich films with no In.", "r²SCAN": 359.0, "LAK": 365.0, "HSE06": 384.0}, {"note": "Its form is shallow in r²SCAN, and may ionise in a larger cell. Its form leaves a lasting rearrangement of the film. Its form is of a sort that in HSE06 is almost never as stable as charge +1, except in Ga-rich films with no In.", "r²SCAN": 150.0, "LAK": 159.0, "HSE06": 166.0}, {"note": "Its form is shallow in r²SCAN, and may ionise in a larger cell. Its form leaves a lasting rearrangement of the film. Its form is of a sort that in HSE06 is almost never as stable as charge +1, except in Ga-rich films with no In.", "r²SCAN": 243.0, "LAK": 248.0, "HSE06": 259.0}, {"member": "cell 4, site 73, In 13 (2 O)", "note": "Its form is shallow in r²SCAN, and may ionise in a larger cell. Its form is of a sort that in HSE06 is almost never as stable as charge +1, except in Ga-rich films with no In.", "r²SCAN": 365.0, "LAK": 364.0, "HSE06": 377.0}, {"member": "cell 4, site 92, In 16 (3 O)", "note": "Its form leaves a lasting rearrangement of the film. Its form is of a sort that in HSE06 is almost never as stable as charge +1, except in Ga-rich films with no In.", "r²SCAN": 272.0, "LAK": 278.0}, {"member": "cell 4, site 92, In 9 (4 O)", "note": "Its form leaves a lasting rearrangement of the film. Its form is of a sort that in HSE06 is almost never as stable as charge +1, except in Ga-rich films with no In.", "r²SCAN": 241.0, "LAK": 240.0, "HSE06": 249.0}, {"member": "cell 5, site 102, In 23 (4 O)", "note": "Its form is shallow in r²SCAN, and may ionise in a larger cell. Its form is of a sort that in HSE06 is almost never as stable as charge +1, except in Ga-rich films with no In.", "r²SCAN": 216.0, "HSE06": 240.0}, {"member": "cell 5, site 152, In 21 (4 O)", "note": "Its form is shallow in r²SCAN, and may ionise in a larger cell. Its form leaves a lasting rearrangement of the film. Its form is of a sort that in HSE06 is almost never as stable as charge +1, except in Ga-rich films with no In.", "LAK": 296.0, "HSE06": 313.0}, {"member": "cell 5, site 159, In 18 (5 O)", "note": "Its form leaves a lasting rearrangement of the film. Its form is of a sort that in HSE06 is almost never as stable as charge +1, except in Ga-rich films with no In.", "r²SCAN": 253.0, "LAK": 266.0, "HSE06": 272.0}, {"member": "cell 5, site 159, In 3 (3 O)", "note": "Its form leaves a lasting rearrangement of the film. Its form is of a sort that in HSE06 is almost never as stable as charge +1, except in Ga-rich films with no In.", "r²SCAN": 214.0, "LAK": 233.0, "HSE06": 228.0}, {"member": "cell 5, site 80, In 21 (3 O)", "note": "Its form is shallow in r²SCAN, and may ionise in a larger cell. Its form lies over another that a wider search found at its site. Its form is of a sort that in HSE06 is almost never as stable as charge +1, except in Ga-rich films with no In.", "r²SCAN": 288.0, "LAK": 301.0, "HSE06": 305.0}, {"member": "cell 5, site 80, In 9 (5 O)", "note": "Its form is shallow in r²SCAN, and may ionise in a larger cell. Its form lies over another that a wider search found at its site. Its form is of a sort that in HSE06 is almost never as stable as charge +1, except in Ga-rich films with no In.", "r²SCAN": 250.0, "LAK": 243.0, "HSE06": 261.0}, {"member": "cell 5, site 89, In 21 (4 O)", "note": "Its form is of a sort that in HSE06 is almost never as stable as charge +1, except in Ga-rich films with no In.", "r²SCAN": 268.0, "LAK": 277.0, "HSE06": 285.0}, {"member": "cell 5, site 89, In 9 (3 O)", "note": "Its form is of a sort that in HSE06 is almost never as stable as charge +1, except in Ga-rich films with no In.", "r²SCAN": 307.0, "LAK": 308.0, "HSE06": 324.0}, {"member": "cell 5, site 92, In 21 (4 O)", "note": "Its form leaves a lasting rearrangement of the film. Its form lies over another that a wider search found at its site. Its form is of a sort that in HSE06 is almost never as stable as charge +1, except in Ga-rich films with no In.", "r²SCAN": 223.0, "LAK": 224.0}, {"member": "cell 5, site 96, In 1 (3 O)", "note": "Its form leaves a lasting rearrangement of the film. Its form is of a sort that in HSE06 is almost never as stable as charge +1, except in Ga-rich films with no In. Its form relaxes to another structure in HSE06.", "LAK": 272.0, "HSE06": 280.0}, {"member": "cell 5, site 96, In 17 (4 O)", "note": "Its form leaves a lasting rearrangement of the film. Its form is of a sort that in HSE06 is almost never as stable as charge +1, except in Ga-rich films with no In. Its form relaxes to another structure in HSE06.", "r²SCAN": 263.0, "LAK": 279.0, "HSE06": 280.0}, {"member": "cell 6, site 149, In 19 (4 O)", "note": "Its form is shallow in r²SCAN, and may ionise in a larger cell. Its form leaves a lasting rearrangement of the film. Its form is of a sort that in HSE06 is almost never as stable as charge +1, except in Ga-rich films with no In.", "r²SCAN": 371.0, "LAK": 383.0, "HSE06": 393.0}, {"member": "cell 6, site 161, In 6 (4 O)", "note": "Its form is shallow in r²SCAN, and may ionise in a larger cell. Its form leaves a lasting rearrangement of the film. Its form is of a sort that in HSE06 is almost never as stable as charge +1, except in Ga-rich films with no In. Its form relaxes to another structure in HSE06.", "r²SCAN": 243.0, "LAK": 250.0, "HSE06": 257.0}, {"member": "cell 6, site 166, In 6 (5 O)", "note": "Its form is shallow in r²SCAN, and may ionise in a larger cell. Its form is of a sort that in HSE06 is almost never as stable as charge +1, except in Ga-rich films with no In.", "r²SCAN": 157.0, "HSE06": 170.0}, {"member": "cell 6, site 166, In 8 (4 O)", "note": "Its form is shallow in r²SCAN, and may ionise in a larger cell. Its form is of a sort that in HSE06 is almost never as stable as charge +1, except in Ga-rich films with no In.", "r²SCAN": 192.0, "LAK": 196.0, "HSE06": 209.0}, {"member": "cell 6, site 73, In 7 (5 O)", "note": "Its form is of a sort that in HSE06 is almost never as stable as charge +1, except in Ga-rich films with no In.", "r²SCAN": 225.0, "LAK": 240.0, "HSE06": 240.0}, {"member": "cell 6, site 92, In 23 (4 O)", "note": "Its form is of a sort that in HSE06 is almost never as stable as charge +1, except in Ga-rich films with no In.", "r²SCAN": 355.0, "LAK": 362.0, "HSE06": 379.0}, {"member": "cell 7, site 105, In 20 (4 O)", "note": "Its form is shallow in r²SCAN, and may ionise in a larger cell. Its form leaves a lasting rearrangement of the film. Its form lies over another that a wider search found at its site. Its form is of a sort that in HSE06 is almost never as stable as charge +1, except in Ga-rich films with no In.", "r²SCAN": 129.0, "HSE06": 145.0}, {"member": "cell 7, site 114, In 0 (4 O)", "note": "Its form is shallow in r²SCAN, and may ionise in a larger cell. Its form leaves a lasting rearrangement of the film. Its form lies over another that a wider search found at its site. Its form is of a sort that in HSE06 is almost never as stable as charge +1, except in Ga-rich films with no In.", "r²SCAN": 214.0, "LAK": 218.0}, {"member": "cell 7, site 117, In 6 (4 O)", "note": "Its form leaves a lasting rearrangement of the film. Its form is of a sort that in HSE06 is almost never as stable as charge +1, except in Ga-rich films with no In.", "r²SCAN": 240.0, "LAK": 244.0, "HSE06": 252.0}, {"member": "cell 7, site 117, In 8 (4 O)", "note": "Its form leaves a lasting rearrangement of the film. Its form is of a sort that in HSE06 is almost never as stable as charge +1, except in Ga-rich films with no In.", "r²SCAN": 319.0, "LAK": 325.0, "HSE06": 338.0}, {"member": "cell 7, site 124, In 12 (5 O)", "note": "Its form is shallow in r²SCAN, and may ionise in a larger cell. Its form leaves a lasting rearrangement of the film. Its form is of a sort that in HSE06 is almost never as stable as charge +1, except in Ga-rich films with no In. Its form relaxes to another structure in HSE06.", "r²SCAN": 191.0, "LAK": 195.0, "HSE06": 205.0}, {"member": "cell 7, site 124, In 16 (5 O)", "note": "Its form is shallow in r²SCAN, and may ionise in a larger cell. Its form leaves a lasting rearrangement of the film. Its form is of a sort that in HSE06 is almost never as stable as charge +1, except in Ga-rich films with no In. Its form relaxes to another structure in HSE06.", "r²SCAN": 169.0, "LAK": 179.0, "HSE06": 184.0}, {"note": "Its form is shallow in r²SCAN, and may ionise in a larger cell. Its form is of a sort that in HSE06 is almost never as stable as charge +1, except in Ga-rich films with no In. Its form relaxes to another structure in HSE06.", "r²SCAN": 188.0, "LAK": 198.0, "HSE06": 201.0}, {"note": "Its form is shallow in r²SCAN, and may ionise in a larger cell. Its form lies over another that a wider search found at its site. Its form is of a sort that in HSE06 is almost never as stable as charge +1, except in Ga-rich films with no In."}, {"member": "cell 7, site 145, In 10 (5 O)", "note": "Its form is shallow in r²SCAN, and may ionise in a larger cell. Its form leaves a lasting rearrangement of the film. Its form is of a sort that in HSE06 is almost never as stable as charge +1, except in Ga-rich films with no In.", "LAK": 324.0, "HSE06": 330.0}, {"member": "cell 7, site 145, In 4 (5 O)", "note": "Its form is shallow in r²SCAN, and may ionise in a larger cell. Its form leaves a lasting rearrangement of the film. Its form is of a sort that in HSE06 is almost never as stable as charge +1, except in Ga-rich films with no In.", "r²SCAN": 216.0, "LAK": 222.0}, {"member": "cell 7, site 153, In 21 (3 O)", "note": "Its form leaves a lasting rearrangement of the film. Its form lies over another that a wider search found at its site. Its form is of a sort that in HSE06 is almost never as stable as charge +1, except in Ga-rich films with no In.", "r²SCAN": 420.0, "LAK": 430.0, "HSE06": 444.0}, {"member": "cell 8, site 114, In 21 (5 O)", "note": "Its form is shallow in r²SCAN, and may ionise in a larger cell. Its form leaves a lasting rearrangement of the film. Its form is of a sort that in HSE06 is almost never as stable as charge +1, except in Ga-rich films with no In.", "r²SCAN": 165.0, "LAK": 166.0, "HSE06": 180.0}, {"member": "cell 8, site 121, In 16 (3 O)", "note": "Its form leaves a lasting rearrangement of the film. Its form is of a sort that in HSE06 is almost never as stable as charge +1, except in Ga-rich films with no In.", "r²SCAN": 367.0, "LAK": 377.0, "HSE06": 389.0}, {"note": "Its form is shallow in r²SCAN, and may ionise in a larger cell. Its form leaves a lasting rearrangement of the film. Its form is of a sort that in HSE06 is almost never as stable as charge +1, except in Ga-rich films with no In."}, {"member": "cell 8, site 155, In 16 (4 O)", "note": "Its form leaves a lasting rearrangement of the film. Its form is of a sort that in HSE06 is almost never as stable as charge +1, except in Ga-rich films with no In.", "r²SCAN": 409.0, "LAK": 421.0, "HSE06": 437.0}, {"member": "cell 8, site 160, In 11 (3 O)", "note": "Its form leaves a lasting rearrangement of the film. Its form is of a sort that in HSE06 is almost never as stable as charge +1, except in Ga-rich films with no In.", "r²SCAN": 330.0, "LAK": 335.0, "HSE06": 351.0}, {"member": "cell 8, site 93, In 11 (3 O)", "note": "Its form leaves a lasting rearrangement of the film. Its form lies over another that a wider search found at its site. Its form is of a sort that in HSE06 is almost never as stable as charge +1, except in Ga-rich films with no In.", "r²SCAN": 304.0, "LAK": 305.0, "HSE06": 321.0}]}, {"quantity": "the size of ¹¹⁵In's C_Q at the nearest metal to an H on metal at charge −1, in MHz", "methods_and_checks": ["Plane-wave PAW DFT in VASP 6.6.1, with the potentials In_d, Ga_d_GW, Zn, O and H, at 450 eV, in a periodic amorphous cell of about 72 metal atoms, made self-consistent at the one k-point (¼, ¼, ¼). Each run begins with a rough one in PBEsol, which in a charged cell gives a BRMIX warning, as it starts from neutral atoms. Every run is a single point at a structure that r²SCAN relaxed in our DFT code, in a cell that a learned potential had quenched. A defect's structure is a minimum from a search about one site. It needn't be the lowest there, nor its charge the stable one. The cell has one defect for about 100 O, and a uniform background cancels any charge. Its O are matched to the perfect film's by the least movement, which also names any vacant site, and a distance from the defect is from the nearest of that site and its H. r²SCAN and LAK are meta-GGAs, and HSE06 is a screened hybrid. A quadrupole coupling, as NMR sees it, is C_Q = eQV_zz/h, where V_zz is the largest principal value in size of the electric field gradient at the nucleus, with the atoms at rest and no spin. η is that tensor's asymmetry, from 0 to 1, and near 1 the sign of C_Q means little. Q is 2.85783 for ²H, −25.58 for ¹⁷O, 772 for ¹¹⁵In, 107 for ⁷¹Ga and 122 for ⁶⁷Zn, in mb (Pyykkö, Mol. Phys. 116, 1328, 2018), the last good to 8%. The cores are frozen, so their polarisation is left out. The atoms described are any H, any hydroxyl's O, the nearest metal to any H on metal and, where electrons are trapped, the nearby metal or pair of metals whose spheres gain most s electrons in r²SCAN. Beside an H, those must also match the metals that hold the electrons in our DFT code. If that leaves no O or no metal, the most changed one is added, which is that within 4 Å whose 1s level the defect moves most, up or down. In, Ga and Zn count as bonded to O within 2.65, 2.35 and 2.5 Å, and to H within 2.45, 2.2 and 2.25, and H to O within 1.3. Against PySCF's r²SCAN with all electrons in 11 small molecules, the gradients at In, Ga and Zn were on average 10 to 12% too small with the usual potentials, and 2 to 4% with semicore ones, which free the next s and p shells. With either they were about 4% too small at O, and 3% too large at H. In four cells of amorphous InGaZnO₄, semicore potentials raised In's by 10%, Ga's by 9% and Zn's by 4%. No value here is corrected for that. In five defects' cells with the usual potentials, a cutoff of 600 eV or four k-points moved an element's in r²SCAN by under 1% on average. No larger cell was tried, and no second code has repeated a film. Against seven measured couplings of Zn, Ga and O in crystalline oxides and hydroxides, r²SCAN's median miss was 20%, which misses our bar of 15%, LAK's 20% and HSE06's 18%. r²SCAN's were 20 to 26% too small at three Ga, 43% at the one Zn, and up to 17% too large at three O. With semicore potentials, which we tried afterwards, its median miss was 18%. We found none at In or H, or in a film."], "members": [{"note": "Its form lies over another that a wider search found at its site. Its form is of a sort that usually isn't the lowest at this charge."}, {"member": "cell 1, site 94, In 17 (4 O and 1 H)", "note": "Its form leaves a lasting rearrangement of the film. Its form is of a sort that usually isn't the lowest at this charge.", "r²SCAN": 171.0, "LAK": 169.0, "HSE06": 179.0}, {"member": "cell 2, site 100, In 1 (4 O and 1 H)", "note": "Its form is of a sort that usually isn't the lowest at this charge.", "r²SCAN": 340.0, "LAK": 337.0, "HSE06": 356.0}, {"member": "cell 2, site 164, In 0 (4 O and 1 H)", "note": "Its form leaves a lasting rearrangement of the film. Its form is of a sort that usually isn't the lowest at this charge.", "r²SCAN": 158.0, "LAK": 158.0, "HSE06": 163.0}, {"note": "Its form leaves a lasting rearrangement of the film. Its form is of a sort that usually isn't the lowest at this charge.", "r²SCAN": 169.0, "HSE06": 176.0}, {"member": "cell 4, site 122, In 0 (5 O and 1 H)", "note": "Its form is of a sort that usually isn't the lowest at this charge.", "r²SCAN": 302.0, "LAK": 300.0, "HSE06": 317.0}, {"note": "Its form is of a sort that usually isn't the lowest at this charge.", "r²SCAN": 199.0, "LAK": 199.0, "HSE06": 206.0}, {"note": "Its form leaves a lasting rearrangement of the film. Its form is of a sort that usually isn't the lowest at this charge.", "r²SCAN": 330.0, "LAK": 327.0, "HSE06": 345.0}, {"member": "cell 4, site 73, In 4 (5 O and 1 H)", "note": "Its form is of a sort that usually isn't the lowest at this charge.", "r²SCAN": 283.0, "LAK": 282.0, "HSE06": 297.0}, {"member": "cell 5, site 159, In 3 (4 O and 1 H)", "note": "Its form is of a sort that usually isn't the lowest at this charge.", "r²SCAN": 187.0, "LAK": 188.0, "HSE06": 194.0}, {"member": "cell 5, site 80, In 9 (5 O and 1 H)", "note": "Its form is of a sort that usually isn't the lowest at this charge.", "r²SCAN": 262.0, "LAK": 260.0, "HSE06": 278.0}, {"member": "cell 5, site 92, In 23 (4 O and 1 H)", "note": "Its form is of a sort that usually isn't the lowest at this charge.", "r²SCAN": 420.0, "LAK": 415.0, "HSE06": 441.0}, {"member": "cell 6, site 166, In 6 (5 O and 1 H)", "note": "Its form is of a sort that usually isn't the lowest at this charge.", "r²SCAN": 121.0}, {"member": "cell 7, site 105, In 20 (4 O and 1 H)", "note": "Its form leaves a lasting rearrangement of the film. Its form is of a sort that usually isn't the lowest at this charge.", "r²SCAN": 242.0, "LAK": 242.0, "HSE06": 252.0}, {"member": "cell 7, site 124, In 12 (5 O and 1 H)", "note": "Its form leaves a lasting rearrangement of the film. Its form is of a sort that usually isn't the lowest at this charge.", "LAK": 111.0, "HSE06": 118.0}, {"member": "cell 8, site 114, In 2 (5 O and 1 H)", "note": "Its form leaves a lasting rearrangement of the film. Its form is of a sort that usually isn't the lowest at this charge.", "r²SCAN": 175.0, "LAK": 172.0, "HSE06": 181.0}, {"member": "cell 8, site 121, In 16 (4 O and 1 H)", "note": "Its form leaves a lasting rearrangement of the film. Its form is of a sort that usually isn't the lowest at this charge.", "r²SCAN": 284.0, "LAK": 284.0, "HSE06": 299.0}]}, {"quantity": "the size of ¹⁷O's C_Q at a hydroxyl's O at charge −1 (with two electrons trapped on metals), in MHz", "methods_and_checks": ["Plane-wave PAW DFT in VASP 6.6.1, with the potentials In_d, Ga_d_GW, Zn, O and H, at 450 eV, in a periodic amorphous cell of about 72 metal atoms, made self-consistent at the one k-point (¼, ¼, ¼). Each run begins with a rough one in PBEsol, which in a charged cell gives a BRMIX warning, as it starts from neutral atoms. Every run is a single point at a structure that r²SCAN relaxed in our DFT code, in a cell that a learned potential had quenched. A defect's structure is a minimum from a search about one site. It needn't be the lowest there, nor its charge the stable one. The cell has one defect for about 100 O, and a uniform background cancels any charge. Its O are matched to the perfect film's by the least movement, which also names any vacant site, and a distance from the defect is from the nearest of that site and its H. r²SCAN and LAK are meta-GGAs, and HSE06 is a screened hybrid. A quadrupole coupling, as NMR sees it, is C_Q = eQV_zz/h, where V_zz is the largest principal value in size of the electric field gradient at the nucleus, with the atoms at rest and no spin. η is that tensor's asymmetry, from 0 to 1, and near 1 the sign of C_Q means little. Q is 2.85783 for ²H, −25.58 for ¹⁷O, 772 for ¹¹⁵In, 107 for ⁷¹Ga and 122 for ⁶⁷Zn, in mb (Pyykkö, Mol. Phys. 116, 1328, 2018), the last good to 8%. The cores are frozen, so their polarisation is left out. The atoms described are any H, any hydroxyl's O, the nearest metal to any H on metal and, where electrons are trapped, the nearby metal or pair of metals whose spheres gain most s electrons in r²SCAN. Beside an H, those must also match the metals that hold the electrons in our DFT code. If that leaves no O or no metal, the most changed one is added, which is that within 4 Å whose 1s level the defect moves most, up or down. In, Ga and Zn count as bonded to O within 2.65, 2.35 and 2.5 Å, and to H within 2.45, 2.2 and 2.25, and H to O within 1.3. Against PySCF's r²SCAN with all electrons in 11 small molecules, the gradients at In, Ga and Zn were on average 10 to 12% too small with the usual potentials, and 2 to 4% with semicore ones, which free the next s and p shells. With either they were about 4% too small at O, and 3% too large at H. In four cells of amorphous InGaZnO₄, semicore potentials raised In's by 10%, Ga's by 9% and Zn's by 4%. No value here is corrected for that. In five defects' cells with the usual potentials, a cutoff of 600 eV or four k-points moved an element's in r²SCAN by under 1% on average. No larger cell was tried, and no second code has repeated a film. Against seven measured couplings of Zn, Ga and O in crystalline oxides and hydroxides, r²SCAN's median miss was 20%, which misses our bar of 15%, LAK's 20% and HSE06's 18%. r²SCAN's were 20 to 26% too small at three Ga, 43% at the one Zn, and up to 17% too large at three O. With semicore potentials, which we tried afterwards, its median miss was 18%. We found none at In or H, or in a film."], "members": [{"note": "Its form is shallow in r²SCAN, and may ionise in a larger cell. Its form leaves a lasting rearrangement of the film. Its form lies over another that a wider search found at its site. Its form is of a sort that in HSE06 is almost never as stable as charge +1, except in Ga-rich films with no In.", "r²SCAN": 5.43, "LAK": 5.73, "HSE06": 5.46}, {"note": "Its form lies over another that a wider search found at its site. Its form is of a sort that in HSE06 is almost never as stable as charge +1, except in Ga-rich films with no In.", "r²SCAN": 6.88, "LAK": 7.25, "HSE06": 6.95}, {"note": "Its form leaves a lasting rearrangement of the film. Its form is of a sort that in HSE06 is almost never as stable as charge +1, except in Ga-rich films with no In."}, {"member": "cell 1, site 77, O 102 (In3)", "note": "Its form is shallow in r²SCAN, and may ionise in a larger cell. Its form lies over another that a wider search found at its site. Its form is of a sort that in HSE06 is almost never as stable as charge +1, except in Ga-rich films with no In.", "r²SCAN": 6.15, "LAK": 6.47, "HSE06": 6.25}, {"member": "cell 1, site 81, O 80 (Ga2)", "note": "Its form is shallow in r²SCAN, and may ionise in a larger cell. Its form leaves a lasting rearrangement of the film. Its form is of a sort that in HSE06 is almost never as stable as charge +1, except in Ga-rich films with no In.", "r²SCAN": 7.16, "LAK": 7.04, "HSE06": 7.26}, {"note": "Its form leaves a lasting rearrangement of the film. Its form is of a sort that in HSE06 is almost never as stable as charge +1, except in Ga-rich films with no In.", "r²SCAN": 5.43, "LAK": 5.81, "HSE06": 5.43}, {"member": "cell 1, site 97, O 104 (In2Zn)", "note": "Its form leaves a lasting rearrangement of the film. Its form is of a sort that in HSE06 is almost never as stable as charge +1, except in Ga-rich films with no In.", "r²SCAN": 4.57, "LAK": 4.64, "HSE06": 4.62}, {"note": "Its form is shallow in r²SCAN, and may ionise in a larger cell. Its form is of a sort that in HSE06 is almost never as stable as charge +1, except in Ga-rich films with no In."}, {"member": "cell 2, site 100, O 100 (InGa)", "note": "Its form is shallow in r²SCAN, and may ionise in a larger cell. Its form is of a sort that in HSE06 is almost never as stable as charge +1, except in Ga-rich films with no In.", "r²SCAN": 6.0, "LAK": 5.97}, {"member": "cell 2, site 132, O 156 (InZn2)", "note": "Its form is shallow in r²SCAN, and may ionise in a larger cell. Its form is of a sort that in HSE06 is almost never as stable as charge +1, except in Ga-rich films with no In.", "r²SCAN": 6.28, "LAK": 6.61, "HSE06": 6.32}, {"member": "cell 2, site 134, O 133 (GaZn)", "note": "Its form is shallow in r²SCAN, and may ionise in a larger cell. Its form leaves a lasting rearrangement of the film. Its form lies over another that a wider search found at its site. Its form is of a sort that in HSE06 is almost never as stable as charge +1, except in Ga-rich films with no In.", "r²SCAN": 6.41, "LAK": 6.33, "HSE06": 6.7}, {"note": "Its form is shallow in r²SCAN, and may ionise in a larger cell. Its form lies over another that a wider search found at its site. Its form is of a sort that in HSE06 is almost never as stable as charge +1, except in Ga-rich films with no In.", "r²SCAN": 5.61, "LAK": 5.49, "HSE06": 5.72}, {"member": "cell 2, site 148, O 142 (InZn2)", "note": "Its form is of a sort that in HSE06 is almost never as stable as charge +1, except in Ga-rich films with no In.", "r²SCAN": 6.64, "LAK": 7.03, "HSE06": 6.6}, {"member": "cell 2, site 164, O 127 (In3)", "note": "Its form leaves a lasting rearrangement of the film. Its form is of a sort that in HSE06 is almost never as stable as charge +1, except in Ga-rich films with no In.", "r²SCAN": 4.93, "LAK": 5.34, "HSE06": 4.87}, {"member": "cell 2, site 83, O 158 (Ga2Zn)", "note": "Its form leaves a lasting rearrangement of the film. Its form is of a sort that in HSE06 is almost never as stable as charge +1, except in Ga-rich films with no In.", "r²SCAN": 4.72, "LAK": 5.12, "HSE06": 4.81}, {"member": "cell 2, site 89, O 158 (Ga2)", "note": "Its form leaves a lasting rearrangement of the film. Its form is of a sort that in HSE06 is almost never as stable as charge +1, except in Ga-rich films with no In.", "r²SCAN": 5.11, "LAK": 5.02, "HSE06": 5.25}, {"member": "cell 3, site 109, O 88 (InZn2)", "note": "Its form is of a sort that in HSE06 is almost never as stable as charge +1, except in Ga-rich films with no In.", "r²SCAN": 5.44, "HSE06": 5.49}, {"member": "cell 3, site 110, O 161 (InGa)", "note": "Its form leaves a lasting rearrangement of the film. Its form is of a sort that in HSE06 is almost never as stable as charge +1, except in Ga-rich films with no In.", "r²SCAN": 7.29, "LAK": 7.06, "HSE06": 7.46}, {"note": "Its form leaves a lasting rearrangement of the film. Its form lies over another that a wider search found at its site. Its form is of a sort that in HSE06 is almost never as stable as charge +1, except in Ga-rich films with no In.", "r²SCAN": 6.61, "LAK": 6.87, "HSE06": 6.62}, {"note": "Its form leaves a lasting rearrangement of the film. Its form is of a sort that in HSE06 is almost never as stable as charge +1, except in Ga-rich films with no In.", "r²SCAN": 6.88, "LAK": 7.01, "HSE06": 6.96}, {"note": "Its form leaves a lasting rearrangement of the film. Its form is of a sort that in HSE06 is almost never as stable as charge +1, except in Ga-rich films with no In.", "r²SCAN": 5.34, "LAK": 5.13, "HSE06": 5.49}, {"member": "cell 3, site 145, O 145 (Ga2)", "note": "Its form is of a sort that in HSE06 is almost never as stable as charge +1, except in Ga-rich films with no In.", "r²SCAN": 6.63, "LAK": 6.52, "HSE06": 6.73}, {"note": "Its form is of a sort that in HSE06 is almost never as stable as charge +1, except in Ga-rich films with no In.", "r²SCAN": 5.05, "LAK": 5.41, "HSE06": 5.05}, {"member": "cell 3, site 99, O 141 (InZn2)", "note": "Its form leaves a lasting rearrangement of the film. Its form lies over another that a wider search found at its site. Its form is of a sort that in HSE06 is almost never as stable as charge +1, except in Ga-rich films with no In.", "r²SCAN": 6.03, "HSE06": 6.04}, {"member": "cell 4, site 102, O 127 (In2Zn)", "note": "Its form is shallow in r²SCAN, and may ionise in a larger cell. Its form leaves a lasting rearrangement of the film. Its form is of a sort that in HSE06 is almost never as stable as charge +1, except in Ga-rich films with no In.", "r²SCAN": 5.95, "LAK": 6.22, "HSE06": 6.0}, {"member": "cell 4, site 106, O 108 (InGa2)", "note": "Its form is shallow in r²SCAN, and may ionise in a larger cell. Its form leaves a lasting rearrangement of the film. Its form lies over another that a wider search found at its site. Its form is of a sort that in HSE06 is almost never as stable as charge +1, except in Ga-rich films with no In.", "r²SCAN": 5.96, "LAK": 5.91, "HSE06": 6.02}, {"member": "cell 4, site 122, O 100 (In2Zn)", "note": "Its form leaves a lasting rearrangement of the film. Its form is of a sort that in HSE06 is almost never as stable as charge +1, except in Ga-rich films with no In.", "r²SCAN": 5.52, "LAK": 5.84, "HSE06": 5.51}, {"member": "cell 4, site 130, O 107 (InZn2)", "note": "Its form is shallow in r²SCAN, and may ionise in a larger cell. Its form is of a sort that in HSE06 is almost never as stable as charge +1, except in Ga-rich films with no In.", "r²SCAN": 4.44, "LAK": 4.71, "HSE06": 4.47}, {"note": "Its form is shallow in r²SCAN, and may ionise in a larger cell. Its form leaves a lasting rearrangement of the film. Its form is of a sort that in HSE06 is almost never as stable as charge +1, except in Ga-rich films with no In.", "LAK": 6.19, "HSE06": 6.12}, {"note": "Its form is shallow in r²SCAN, and may ionise in a larger cell. Its form leaves a lasting rearrangement of the film. Its form is of a sort that in HSE06 is almost never as stable as charge +1, except in Ga-rich films with no In.", "r²SCAN": 5.84, "LAK": 5.64, "HSE06": 6.01}, {"member": "cell 4, site 73, O 150 (InGa)", "note": "Its form is shallow in r²SCAN, and may ionise in a larger cell. Its form is of a sort that in HSE06 is almost never as stable as charge +1, except in Ga-rich films with no In.", "r²SCAN": 6.57, "LAK": 6.33, "HSE06": 6.77}, {"member": "cell 4, site 92, O 87 (GaZn2)", "note": "Its form leaves a lasting rearrangement of the film. Its form is of a sort that in HSE06 is almost never as stable as charge +1, except in Ga-rich films with no In.", "r²SCAN": 6.75, "LAK": 7.14, "HSE06": 6.71}, {"member": "cell 5, site 102, O 93 (InGa2)", "note": "Its form is shallow in r²SCAN, and may ionise in a larger cell. Its form is of a sort that in HSE06 is almost never as stable as charge +1, except in Ga-rich films with no In.", "LAK": 4.57, "HSE06": 4.68}, {"member": "cell 5, site 152, O 155 (InGa)", "note": "Its form is shallow in r²SCAN, and may ionise in a larger cell. Its form leaves a lasting rearrangement of the film. Its form is of a sort that in HSE06 is almost never as stable as charge +1, except in Ga-rich films with no In.", "r²SCAN": 6.06, "LAK": 6.28, "HSE06": 6.08}, {"member": "cell 5, site 159, O 145 (GaZn)", "note": "Its form leaves a lasting rearrangement of the film. Its form is of a sort that in HSE06 is almost never as stable as charge +1, except in Ga-rich films with no In.", "r²SCAN": 5.06, "LAK": 5.3, "HSE06": 5.13}, {"member": "cell 5, site 74, O 107 (InZn2)", "note": "Its form is shallow in r²SCAN, and may ionise in a larger cell. Its form is of a sort that in HSE06 is almost never as stable as charge +1, except in Ga-rich films with no In.", "r²SCAN": 6.51, "LAK": 6.74, "HSE06": 6.54}, {"member": "cell 5, site 80, O 153 (In2Zn)", "note": "Its form is shallow in r²SCAN, and may ionise in a larger cell. Its form lies over another that a wider search found at its site. Its form is of a sort that in HSE06 is almost never as stable as charge +1, except in Ga-rich films with no In.", "r²SCAN": 5.7, "LAK": 5.92}, {"member": "cell 5, site 89, O 138 (InZn)", "note": "Its form is of a sort that in HSE06 is almost never as stable as charge +1, except in Ga-rich films with no In.", "r²SCAN": 5.98, "LAK": 6.34, "HSE06": 6.03}, {"member": "cell 5, site 92, O 155 (InGa)", "note": "Its form leaves a lasting rearrangement of the film. Its form lies over another that a wider search found at its site. Its form is of a sort that in HSE06 is almost never as stable as charge +1, except in Ga-rich films with no In.", "LAK": 5.97, "HSE06": 5.72}, {"member": "cell 5, site 96, O 75 (GaZn)", "note": "Its form leaves a lasting rearrangement of the film. Its form is of a sort that in HSE06 is almost never as stable as charge +1, except in Ga-rich films with no In. Its form relaxes to another structure in HSE06.", "r²SCAN": 5.6, "LAK": 5.62, "HSE06": 5.7}, {"note": "Its form is of a sort that in HSE06 is almost never as stable as charge +1, except in Ga-rich films with no In.", "r²SCAN": 4.65, "LAK": 4.94, "HSE06": 4.65}, {"member": "cell 6, site 131, O 131 (InZn2)", "note": "Its form leaves a lasting rearrangement of the film. Its form is of a sort that in HSE06 is almost never as stable as charge +1, except in Ga-rich films with no In.", "r²SCAN": 5.22, "LAK": 5.26, "HSE06": 5.3}, {"member": "cell 6, site 132, O 151 (InGa)", "note": "Its form is of a sort that in HSE06 is almost never as stable as charge +1, except in Ga-rich films with no In.", "r²SCAN": 5.61, "LAK": 5.58}, {"member": "cell 6, site 149, O 159 (GaZn2)", "note": "Its form is shallow in r²SCAN, and may ionise in a larger cell. Its form leaves a lasting rearrangement of the film. Its form is of a sort that in HSE06 is almost never as stable as charge +1, except in Ga-rich films with no In.", "r²SCAN": 4.57, "LAK": 4.83, "HSE06": 4.66}, {"member": "cell 6, site 161, O 90 (GaZn2)", "note": "Its form is shallow in r²SCAN, and may ionise in a larger cell. Its form leaves a lasting rearrangement of the film. Its form is of a sort that in HSE06 is almost never as stable as charge +1, except in Ga-rich films with no In. Its form relaxes to another structure in HSE06.", "r²SCAN": 5.46, "LAK": 5.81, "HSE06": 5.53}, {"member": "cell 6, site 166, O 83 (InZn2)", "note": "Its form is shallow in r²SCAN, and may ionise in a larger cell. Its form is of a sort that in HSE06 is almost never as stable as charge +1, except in Ga-rich films with no In.", "r²SCAN": 6.15, "LAK": 6.32, "HSE06": 6.16}, {"member": "cell 6, site 73, O 134 (InGaZn)", "note": "Its form is of a sort that in HSE06 is almost never as stable as charge +1, except in Ga-rich films with no In.", "LAK": 4.41, "HSE06": 4.29}, {"member": "cell 6, site 92, O 154 (InZn)", "note": "Its form is of a sort that in HSE06 is almost never as stable as charge +1, except in Ga-rich films with no In.", "r²SCAN": 6.43, "LAK": 6.45, "HSE06": 6.57}, {"member": "cell 7, site 105, O 105 (InGaZn)", "note": "Its form is shallow in r²SCAN, and may ionise in a larger cell. Its form leaves a lasting rearrangement of the film. Its form lies over another that a wider search found at its site. Its form is of a sort that in HSE06 is almost never as stable as charge +1, except in Ga-rich films with no In.", "r²SCAN": 6.59, "LAK": 6.97, "HSE06": 6.59}, {"note": "Its form is shallow in r²SCAN, and may ionise in a larger cell. Its form leaves a lasting rearrangement of the film. Its form lies over another that a wider search found at its site. Its form is of a sort that in HSE06 is almost never as stable as charge +1, except in Ga-rich films with no In.", "r²SCAN": 6.4, "LAK": 6.31, "HSE06": 6.52}, {"member": "cell 7, site 117, O 127 (GaZn)", "note": "Its form leaves a lasting rearrangement of the film. Its form is of a sort that in HSE06 is almost never as stable as charge +1, except in Ga-rich films with no In.", "r²SCAN": 4.52, "LAK": 4.78, "HSE06": 4.61}, {"member": "cell 7, site 124, O 124 (InGaZn)", "note": "Its form is shallow in r²SCAN, and may ionise in a larger cell. Its form leaves a lasting rearrangement of the film. Its form is of a sort that in HSE06 is almost never as stable as charge +1, except in Ga-rich films with no In. Its form relaxes to another structure in HSE06.", "r²SCAN": 5.1, "LAK": 5.41, "HSE06": 5.14}, {"note": "Its form is shallow in r²SCAN, and may ionise in a larger cell. Its form is of a sort that in HSE06 is almost never as stable as charge +1, except in Ga-rich films with no In. Its form relaxes to another structure in HSE06.", "r²SCAN": 5.59, "LAK": 5.51, "HSE06": 5.72}, {"note": "Its form is shallow in r²SCAN, and may ionise in a larger cell. Its form lies over another that a wider search found at its site. Its form is of a sort that in HSE06 is almost never as stable as charge +1, except in Ga-rich films with no In."}, {"member": "cell 7, site 145, O 138 (InGa)", "note": "Its form is shallow in r²SCAN, and may ionise in a larger cell. Its form leaves a lasting rearrangement of the film. Its form is of a sort that in HSE06 is almost never as stable as charge +1, except in Ga-rich films with no In.", "r²SCAN": 5.54, "LAK": 5.52, "HSE06": 5.66}, {"member": "cell 7, site 153, O 85 (InZn2)", "note": "Its form leaves a lasting rearrangement of the film. Its form lies over another that a wider search found at its site. Its form is of a sort that in HSE06 is almost never as stable as charge +1, except in Ga-rich films with no In.", "r²SCAN": 4.85, "LAK": 5.09, "HSE06": 4.94}, {"note": "Its form leaves a lasting rearrangement of the film. Its form is of a sort that in HSE06 is almost never as stable as charge +1, except in Ga-rich films with no In."}, {"member": "cell 8, site 111, O 159 (InZn2)", "note": "Its form is shallow in r²SCAN, and may ionise in a larger cell. Its form leaves a lasting rearrangement of the film. Its form is of a sort that in HSE06 is almost never as stable as charge +1, except in Ga-rich films with no In.", "r²SCAN": 5.32, "HSE06": 5.31}, {"note": "Its form is shallow in r²SCAN, and may ionise in a larger cell. Its form leaves a lasting rearrangement of the film. Its form is of a sort that in HSE06 is almost never as stable as charge +1, except in Ga-rich films with no In.", "r²SCAN": 5.4, "LAK": 5.43, "HSE06": 5.62}, {"member": "cell 8, site 121, O 83 (InZn)", "note": "Its form leaves a lasting rearrangement of the film. Its form is of a sort that in HSE06 is almost never as stable as charge +1, except in Ga-rich films with no In.", "r²SCAN": 6.69, "LAK": 6.57, "HSE06": 6.79}, {"note": "Its form is shallow in r²SCAN, and may ionise in a larger cell. Its form leaves a lasting rearrangement of the film. Its form is of a sort that in HSE06 is almost never as stable as charge +1, except in Ga-rich films with no In.", "HSE06": 4.0}, {"member": "cell 8, site 155, O 115 (InZn2)", "note": "Its form leaves a lasting rearrangement of the film. Its form is of a sort that in HSE06 is almost never as stable as charge +1, except in Ga-rich films with no In.", "r²SCAN": 4.83, "LAK": 5.07, "HSE06": 4.96}, {"member": "cell 8, site 160, O 103 (InZn2)", "note": "Its form leaves a lasting rearrangement of the film. Its form is of a sort that in HSE06 is almost never as stable as charge +1, except in Ga-rich films with no In.", "r²SCAN": 4.21, "LAK": 4.58, "HSE06": 4.25}, {"member": "cell 8, site 93, O 127 (Ga2)", "note": "Its form leaves a lasting rearrangement of the film. Its form lies over another that a wider search found at its site. Its form is of a sort that in HSE06 is almost never as stable as charge +1, except in Ga-rich films with no In.", "r²SCAN": 5.69, "LAK": 5.54, "HSE06": 5.85}]}, {"quantity": "the size of ¹⁷O's C_Q at a hydroxyl's O at charge +1, in MHz", "methods_and_checks": ["Plane-wave PAW DFT in VASP 6.6.1, with the potentials In_d, Ga_d_GW, Zn, O and H, at 450 eV, in a periodic amorphous cell of about 72 metal atoms, made self-consistent at the one k-point (¼, ¼, ¼). Each run begins with a rough one in PBEsol, which in a charged cell gives a BRMIX warning, as it starts from neutral atoms. Every run is a single point at a structure that r²SCAN relaxed in our DFT code, in a cell that a learned potential had quenched. A defect's structure is a minimum from a search about one site. It needn't be the lowest there, nor its charge the stable one. The cell has one defect for about 100 O, and a uniform background cancels any charge. Its O are matched to the perfect film's by the least movement, which also names any vacant site, and a distance from the defect is from the nearest of that site and its H. r²SCAN and LAK are meta-GGAs, and HSE06 is a screened hybrid. A quadrupole coupling, as NMR sees it, is C_Q = eQV_zz/h, where V_zz is the largest principal value in size of the electric field gradient at the nucleus, with the atoms at rest and no spin. η is that tensor's asymmetry, from 0 to 1, and near 1 the sign of C_Q means little. Q is 2.85783 for ²H, −25.58 for ¹⁷O, 772 for ¹¹⁵In, 107 for ⁷¹Ga and 122 for ⁶⁷Zn, in mb (Pyykkö, Mol. Phys. 116, 1328, 2018), the last good to 8%. The cores are frozen, so their polarisation is left out. The atoms described are any H, any hydroxyl's O, the nearest metal to any H on metal and, where electrons are trapped, the nearby metal or pair of metals whose spheres gain most s electrons in r²SCAN. Beside an H, those must also match the metals that hold the electrons in our DFT code. If that leaves no O or no metal, the most changed one is added, which is that within 4 Å whose 1s level the defect moves most, up or down. In, Ga and Zn count as bonded to O within 2.65, 2.35 and 2.5 Å, and to H within 2.45, 2.2 and 2.25, and H to O within 1.3. Against PySCF's r²SCAN with all electrons in 11 small molecules, the gradients at In, Ga and Zn were on average 10 to 12% too small with the usual potentials, and 2 to 4% with semicore ones, which free the next s and p shells. With either they were about 4% too small at O, and 3% too large at H. In four cells of amorphous InGaZnO₄, semicore potentials raised In's by 10%, Ga's by 9% and Zn's by 4%. No value here is corrected for that. In five defects' cells with the usual potentials, a cutoff of 600 eV or four k-points moved an element's in r²SCAN by under 1% on average. No larger cell was tried, and no second code has repeated a film. Against seven measured couplings of Zn, Ga and O in crystalline oxides and hydroxides, r²SCAN's median miss was 20%, which misses our bar of 15%, LAK's 20% and HSE06's 18%. r²SCAN's were 20 to 26% too small at three Ga, 43% at the one Zn, and up to 17% too large at three O. With semicore potentials, which we tried afterwards, its median miss was 18%. We found none at In or H, or in a film."], "members": [{"r²SCAN": 6.31, "LAK": 6.47, "HSE06": 6.38}, {"r²SCAN": 4.98, "LAK": 5.23, "HSE06": 5.08}, {"r²SCAN": 5.03, "LAK": 5.24, "HSE06": 5.05}, {"member": "cell 1, site 77, O 145 (In2Zn)", "r²SCAN": 4.9, "LAK": 5.24, "HSE06": 4.89}, {"note": "Its form lies over another that a wider search found at its site."}, {"member": "cell 1, site 94, O 76 (InGa)", "r²SCAN": 5.64, "LAK": 5.45, "HSE06": 5.81}, {"member": "cell 1, site 97, O 129 (Ga2Zn)", "note": "Its form leaves a lasting rearrangement of the film.", "r²SCAN": 6.32, "LAK": 6.57, "HSE06": 6.34}, {"member": "cell 1, site 98, O 96 (In2)", "r²SCAN": 6.06, "LAK": 6.32, "HSE06": 6.22}, {"note": "Its form leaves a lasting rearrangement of the film.", "r²SCAN": 6.21, "LAK": 6.04, "HSE06": 6.41}, {"r²SCAN": 4.73, "LAK": 4.97, "HSE06": 4.77}, {"member": "cell 2, site 134, O 152 (In2Ga)", "r²SCAN": 4.95, "LAK": 5.19, "HSE06": 4.97}, {"r²SCAN": 6.94, "LAK": 6.67, "HSE06": 7.12}, {"note": "Its form leaves a lasting rearrangement of the film.", "r²SCAN": 6.63, "LAK": 6.5, "HSE06": 6.78}, {"member": "cell 2, site 164, O 107 (InZn)", "note": "Its form leaves a lasting rearrangement of the film.", "r²SCAN": 5.69, "LAK": 5.92, "HSE06": 5.76}, {"member": "cell 2, site 83, O 130 (InZn)", "note": "Its form leaves a lasting rearrangement of the film.", "r²SCAN": 6.82, "LAK": 6.51, "HSE06": 7.02}, {"member": "cell 2, site 89, O 84 (InZn2)", "r²SCAN": 4.66, "LAK": 5.03, "HSE06": 4.67}, {"member": "cell 3, site 109, O 152 (GaZn2)", "note": "Its form lies over another that a wider search found at its site.", "r²SCAN": 6.09, "LAK": 6.43, "HSE06": 6.1}, {"member": "cell 3, site 110, O 118 (InGa)", "note": "Its form leaves a lasting rearrangement of the film.", "r²SCAN": 3.66, "LAK": 3.71}, {"note": "Its form lies over another that a wider search found at its site.", "r²SCAN": 6.08, "LAK": 5.85, "HSE06": 6.28}, {"note": "Its form leaves a lasting rearrangement of the film.", "LAK": 6.38, "HSE06": 6.69}, {"note": "Its form leaves a lasting rearrangement of the film.", "r²SCAN": 6.13, "LAK": 6.47, "HSE06": 6.13}, {"member": "cell 3, site 145, O 145 (Ga2)", "LAK": 6.27, "HSE06": 6.5}, {"member": "cell 3, site 151, O 163 (In2Ga)", "r²SCAN": 4.62, "LAK": 4.94, "HSE06": 4.62}, {"member": "cell 3, site 99, O 99 (InZn2)", "r²SCAN": 5.5, "LAK": 5.85, "HSE06": 5.53}, {"member": "cell 4, site 102, O 127 (In2Zn)", "LAK": 4.11, "HSE06": 3.76}, {"member": "cell 4, site 106, O 129 (InZn2)", "note": "Its form leaves a lasting rearrangement of the film.", "r²SCAN": 5.49, "LAK": 5.81, "HSE06": 5.49}, {"member": "cell 4, site 122, O 89 (InZn2)", "note": "Its form lies over another that a wider search found at its site.", "r²SCAN": 5.69, "LAK": 6.13, "HSE06": 5.65}, {"member": "cell 4, site 122, from a later search, O 89 (InZn2)", "r²SCAN": 6.01, "LAK": 6.4, "HSE06": 5.98}, {"member": "cell 4, site 130, O 130 (GaZn2)", "note": "Its form leaves a lasting rearrangement of the film.", "r²SCAN": 4.82, "LAK": 5.06, "HSE06": 4.87}, {"note": "Its form lies over another that a wider search found at its site.", "r²SCAN": 6.12, "LAK": 6.51, "HSE06": 6.02}, {"r²SCAN": 4.83, "LAK": 5.23, "HSE06": 4.78}, {"member": "cell 4, site 73, O 73 (In2Ga)", "r²SCAN": 5.73, "LAK": 6.02, "HSE06": 5.72}, {"member": "cell 4, site 92, O 87 (In3)", "r²SCAN": 6.61, "LAK": 6.95, "HSE06": 6.51}, {"member": "cell 5, site 102, O 142 (InGa)", "r²SCAN": 5.99, "LAK": 5.9, "HSE06": 6.13}, {"member": "cell 5, site 152, O 86 (InGaZn)", "note": "Its form lies over another that a wider search found at its site.", "r²SCAN": 5.02, "LAK": 5.34, "HSE06": 5.0}, {"member": "cell 5, site 159, O 78 (GaZn2)", "r²SCAN": 4.97, "LAK": 5.21, "HSE06": 5.02}, {"member": "cell 5, site 74, O 74 (InZn2)", "r²SCAN": 4.01, "LAK": 4.43, "HSE06": 4.0}, {"member": "cell 5, site 80, O 114 (InGa)", "r²SCAN": 6.74, "LAK": 6.54, "HSE06": 6.91}, {"member": "cell 5, site 89, O 89 (InZn2)", "note": "Its form leaves a lasting rearrangement of the film.", "r²SCAN": 5.14, "LAK": 5.41, "HSE06": 5.19}, {"note": "Its form leaves a lasting rearrangement of the film.", "r²SCAN": 5.38, "LAK": 5.66, "HSE06": 5.44}, {"member": "cell 5, site 96, O 75 (GaZn)", "note": "Its form lies over another that a wider search found at its site.", "LAK": 7.34, "HSE06": 7.65}, {"note": "Its form leaves a lasting rearrangement of the film.", "r²SCAN": 6.87, "LAK": 6.66, "HSE06": 7.03}, {"note": "Its form leaves a lasting rearrangement of the film.", "r²SCAN": 3.67, "LAK": 3.58}, {"member": "cell 6, site 131, O 100 (GaZn2)", "r²SCAN": 6.19, "LAK": 6.55, "HSE06": 6.17}, {"member": "cell 6, site 132, O 75 (GaZn)", "r²SCAN": 6.4, "LAK": 6.67, "HSE06": 6.43}, {"member": "cell 6, site 149, O 159 (GaZn2)", "note": "Its form leaves a lasting rearrangement of the film.", "r²SCAN": 4.57, "LAK": 4.81, "HSE06": 4.66}, {"member": "cell 6, site 161, O 150 (In3)", "r²SCAN": 4.72, "LAK": 5.05, "HSE06": 4.69}, {"member": "cell 6, site 166, O 107 (InGaZn)", "r²SCAN": 4.73, "LAK": 4.84, "HSE06": 4.79}, {"member": "cell 6, site 92, O 84 (InZn2)", "note": "Its form lies over another that a wider search found at its site.", "r²SCAN": 6.32, "LAK": 6.66, "HSE06": 6.32}, {"member": "cell 7, site 105, O 98 (InZn2)", "r²SCAN": 5.1, "LAK": 5.42, "HSE06": 5.11}, {"member": "cell 7, site 114, O 114 (InGaZn)", "note": "Its form leaves a lasting rearrangement of the film.", "LAK": 6.06, "HSE06": 5.72}, {"member": "cell 7, site 117, O 156 (InZn2)", "r²SCAN": 4.29, "LAK": 4.55, "HSE06": 4.35}, {"r²SCAN": 4.73, "LAK": 5.05, "HSE06": 4.73}, {"r²SCAN": 5.82, "HSE06": 5.79}, {"member": "cell 7, site 145, O 157 (InGaZn)", "note": "Its form lies over another that a wider search found at its site.", "r²SCAN": 4.89, "LAK": 5.21, "HSE06": 4.91}, {"note": "Its form leaves a lasting rearrangement of the film.", "r²SCAN": 6.16, "LAK": 6.44, "HSE06": 6.16}, {"note": "Its form leaves a lasting rearrangement of the film. Its form lies over another that a wider search found at its site. Its form relaxes to another structure in HSE06.", "r²SCAN": 4.74, "LAK": 4.92, "HSE06": 4.83}, {"note": "Its form leaves a lasting rearrangement of the film.", "r²SCAN": 6.68, "LAK": 6.98, "HSE06": 6.62}, {"member": "cell 8, site 111, O 111 (In2Zn)", "note": "Its form leaves a lasting rearrangement of the film. Its form lies over another that a wider search found at its site.", "r²SCAN": 5.97, "LAK": 6.26, "HSE06": 5.97}, {"member": "cell 8, site 114, O 80 (In2)", "r²SCAN": 7.48, "LAK": 7.76, "HSE06": 7.43}, {"member": "cell 8, site 121, O 121 (GaZn2)", "r²SCAN": 5.48, "LAK": 5.64, "HSE06": 5.65}, {"note": "Its form lies over another that a wider search found at its site."}, {"member": "cell 8, site 155, O 154 (In2Zn)", "r²SCAN": 4.07, "LAK": 4.36, "HSE06": 4.06}, {"member": "cell 8, site 160, O 103 (InZn2)", "note": "Its form lies over another that a wider search found at its site.", "r²SCAN": 5.17, "LAK": 5.52, "HSE06": 5.21}, {"member": "cell 8, site 160, from a later search, O 82 (In2)", "note": "Its form leaves a lasting rearrangement of the film.", "r²SCAN": 6.19, "LAK": 5.93, "HSE06": 6.45}, {"member": "cell 8, site 93, O 127 (InGa)", "r²SCAN": 7.81, "HSE06": 8.0}]}, {"quantity": "the size of ¹⁷O's C_Q at the most changed O within 4 Å at charge −1, in MHz", "methods_and_checks": ["Plane-wave PAW DFT in VASP 6.6.1, with the potentials In_d, Ga_d_GW, Zn, O and H, at 450 eV, in a periodic amorphous cell of about 72 metal atoms, made self-consistent at the one k-point (¼, ¼, ¼). Each run begins with a rough one in PBEsol, which in a charged cell gives a BRMIX warning, as it starts from neutral atoms. Every run is a single point at a structure that r²SCAN relaxed in our DFT code, in a cell that a learned potential had quenched. A defect's structure is a minimum from a search about one site. It needn't be the lowest there, nor its charge the stable one. The cell has one defect for about 100 O, and a uniform background cancels any charge. Its O are matched to the perfect film's by the least movement, which also names any vacant site, and a distance from the defect is from the nearest of that site and its H. r²SCAN and LAK are meta-GGAs, and HSE06 is a screened hybrid. A quadrupole coupling, as NMR sees it, is C_Q = eQV_zz/h, where V_zz is the largest principal value in size of the electric field gradient at the nucleus, with the atoms at rest and no spin. η is that tensor's asymmetry, from 0 to 1, and near 1 the sign of C_Q means little. Q is 2.85783 for ²H, −25.58 for ¹⁷O, 772 for ¹¹⁵In, 107 for ⁷¹Ga and 122 for ⁶⁷Zn, in mb (Pyykkö, Mol. Phys. 116, 1328, 2018), the last good to 8%. The cores are frozen, so their polarisation is left out. The atoms described are any H, any hydroxyl's O, the nearest metal to any H on metal and, where electrons are trapped, the nearby metal or pair of metals whose spheres gain most s electrons in r²SCAN. Beside an H, those must also match the metals that hold the electrons in our DFT code. If that leaves no O or no metal, the most changed one is added, which is that within 4 Å whose 1s level the defect moves most, up or down. In, Ga and Zn count as bonded to O within 2.65, 2.35 and 2.5 Å, and to H within 2.45, 2.2 and 2.25, and H to O within 1.3. Against PySCF's r²SCAN with all electrons in 11 small molecules, the gradients at In, Ga and Zn were on average 10 to 12% too small with the usual potentials, and 2 to 4% with semicore ones, which free the next s and p shells. With either they were about 4% too small at O, and 3% too large at H. In four cells of amorphous InGaZnO₄, semicore potentials raised In's by 10%, Ga's by 9% and Zn's by 4%. No value here is corrected for that. In five defects' cells with the usual potentials, a cutoff of 600 eV or four k-points moved an element's in r²SCAN by under 1% on average. No larger cell was tried, and no second code has repeated a film. Against seven measured couplings of Zn, Ga and O in crystalline oxides and hydroxides, r²SCAN's median miss was 20%, which misses our bar of 15%, LAK's 20% and HSE06's 18%. r²SCAN's were 20 to 26% too small at three Ga, 43% at the one Zn, and up to 17% too large at three O. With semicore potentials, which we tried afterwards, its median miss was 18%. We found none at In or H, or in a film."], "members": [{"note": "Its form lies over another that a wider search found at its site. Its form is of a sort that usually isn't the lowest at this charge."}, {"member": "cell 1, site 157, O 95 (InGaZn2)", "note": "Its form is of a sort that usually isn't the lowest at this charge.", "r²SCAN": 2.53, "LAK": 2.5, "HSE06": 2.62}, {"note": "Its form is of a sort that usually isn't the lowest at this charge.", "r²SCAN": 4.25, "LAK": 4.04, "HSE06": 4.43}, {"member": "cell 1, site 77, O 121 (Ga2Zn)", "note": "Its form is of a sort that usually isn't the lowest at this charge.", "r²SCAN": 5.22, "LAK": 4.87, "HSE06": 5.37}, {"note": "Its form leaves a lasting rearrangement of the film. Its form is of a sort that usually isn't the lowest at this charge.", "r²SCAN": 5.14, "LAK": 4.7, "HSE06": 5.4}, {"member": "cell 1, site 97, O 90 (InGaZn2)", "note": "Its form leaves a lasting rearrangement of the film. Its form is of a sort that usually isn't the lowest at this charge.", "r²SCAN": 2.37, "LAK": 2.25, "HSE06": 2.56}, {"note": "Its form is of a sort that usually isn't the lowest at this charge. Its form relaxes to another structure in HSE06."}, {"member": "cell 2, site 100, O 165 (In3)", "note": "Its form is of a sort that usually isn't the lowest at this charge.", "r²SCAN": 4.36, "LAK": 4.03}, {"member": "cell 2, site 132, O 156 (In2Ga)", "note": "Its form is of a sort that usually isn't the lowest at this charge.", "r²SCAN": 4.82, "LAK": 4.54, "HSE06": 5.0}, {"member": "cell 2, site 134, O 91 (In2Ga2)", "note": "Its form is of a sort that usually isn't the lowest at this charge.", "r²SCAN": 1.85, "LAK": 1.81, "HSE06": 1.86}, {"note": "Its form is of a sort that usually isn't the lowest at this charge. Its form relaxes to another structure in HSE06.", "r²SCAN": 1.46, "LAK": 1.39, "HSE06": 1.53}, {"member": "cell 2, site 148, O 115 (InGaZn2)", "note": "Its form leaves a lasting rearrangement of the film. Its form is of a sort that usually isn't the lowest at this charge.", "r²SCAN": 2.38, "LAK": 2.28, "HSE06": 2.46}, {"member": "cell 2, site 164, O 80 (GaZn2)", "note": "Its form leaves a lasting rearrangement of the film. Its form is of a sort that usually isn't the lowest at this charge.", "LAK": 3.74, "HSE06": 4.12}, {"member": "cell 2, site 83, O 109 (Zn4)", "note": "Its form leaves a lasting rearrangement of the film. Its form is of a sort that usually isn't the lowest at this charge.", "r²SCAN": 2.89, "LAK": 2.78, "HSE06": 2.94}, {"member": "cell 2, site 89, O 103 (InGa2)", "note": "Its form leaves a lasting rearrangement of the film. Its form lies over another that a wider search found at its site. Its form is of a sort that usually isn't the lowest at this charge.", "r²SCAN": 5.15, "LAK": 4.89, "HSE06": 5.33}, {"member": "cell 2, site 89, from a later search, O 84 (Ga2Zn)", "note": "Its form is of a sort that usually isn't the lowest at this charge.", "r²SCAN": 4.74, "LAK": 4.46, "HSE06": 4.86}, {"member": "cell 3, site 109, O 73 (In2GaZn)", "note": "Its form is of a sort that usually isn't the lowest at this charge.", "r²SCAN": 3.78, "LAK": 3.41, "HSE06": 4.02}, {"member": "cell 3, site 110, O 87 (In2Ga)", "note": "Its form is of a sort that usually isn't the lowest at this charge.", "r²SCAN": 5.26, "LAK": 4.98, "HSE06": 5.44}, {"note": "Its form leaves a lasting rearrangement of the film. Its form is of a sort that usually isn't the lowest at this charge.", "r²SCAN": 6.1, "LAK": 5.68, "HSE06": 6.31}, {"note": "Its form is of a sort that usually isn't the lowest at this charge.", "r²SCAN": 4.73, "LAK": 4.5, "HSE06": 4.79}, {"member": "cell 3, site 145, O 80 (InZn2)", "note": "Its form is of a sort that usually isn't the lowest at this charge. Its form relaxes to another structure in HSE06.", "r²SCAN": 4.16, "LAK": 3.86, "HSE06": 4.29}, {"member": "cell 3, site 151, O 131 (InGa2)", "note": "Its form leaves a lasting rearrangement of the film. Its form is of a sort that usually isn't the lowest at this charge.", "r²SCAN": 4.53, "LAK": 4.18, "HSE06": 4.73}, {"note": "Its form leaves a lasting rearrangement of the film. Its form is of a sort that usually isn't the lowest at this charge.", "r²SCAN": 3.54, "HSE06": 3.7}, {"note": "Its form is of a sort that usually isn't the lowest at this charge.", "r²SCAN": 1.25, "LAK": 1.15, "HSE06": 1.26}, {"member": "cell 4, site 102, O 81 (GaZn3)", "note": "Its form lies over another that a wider search found at its site. Its form is of a sort that usually isn't the lowest at this charge.", "r²SCAN": 3.21, "LAK": 2.94, "HSE06": 3.34}, {"member": "cell 4, site 106, O 106 (InGaZn2)", "note": "Its form lies over another that a wider search found at its site. Its form is of a sort that usually isn't the lowest at this charge.", "r²SCAN": 2.69, "LAK": 2.54, "HSE06": 2.77}, {"member": "cell 4, site 106, from a later search, O 165 (InGa2)", "note": "Its form leaves a lasting rearrangement of the film. Its form is of a sort that usually isn't the lowest at this charge.", "r²SCAN": 5.12, "LAK": 4.76, "HSE06": 5.31}, {"member": "cell 4, site 122, O 76 (InGaZn2)", "note": "Its form is of a sort that usually isn't the lowest at this charge.", "r²SCAN": 3.24, "LAK": 3.04}, {"member": "cell 4, site 130, O 85 (Ga2Zn)", "note": "Its form is of a sort that usually isn't the lowest at this charge.", "r²SCAN": 5.52, "LAK": 5.31, "HSE06": 5.6}, {"note": "Its form is of a sort that usually isn't the lowest at this charge.", "r²SCAN": 5.09, "LAK": 4.69, "HSE06": 5.36}, {"note": "Its form leaves a lasting rearrangement of the film. Its form lies over another that a wider search found at its site. Its form is of a sort that usually isn't the lowest at this charge.", "r²SCAN": 5.2, "LAK": 4.94, "HSE06": 5.32}, {"note": "Its form leaves a lasting rearrangement of the film. Its form is of a sort that usually isn't the lowest at this charge.", "r²SCAN": 5.44, "LAK": 5.16, "HSE06": 5.58}, {"member": "cell 4, site 73, O 80 (InZn2)", "note": "Its form is of a sort that usually isn't the lowest at this charge.", "r²SCAN": 4.73, "LAK": 4.42, "HSE06": 5.0}, {"member": "cell 4, site 92, O 143 (InGaZn2)", "note": "Its form is of a sort that usually isn't the lowest at this charge.", "r²SCAN": 2.81, "LAK": 2.53, "HSE06": 3.04}, {"note": "Its form leaves a lasting rearrangement of the film. Its form is of a sort that usually isn't the lowest at this charge.", "r²SCAN": 3.35, "LAK": 3.16, "HSE06": 3.51}, {"note": "Its form is of a sort that usually isn't the lowest at this charge.", "r²SCAN": 2.98, "LAK": 2.87, "HSE06": 3.06}, {"member": "cell 5, site 159, O 109 (In2Ga)", "note": "Its form is of a sort that usually isn't the lowest at this charge.", "r²SCAN": 4.25, "LAK": 3.91, "HSE06": 4.47}, {"member": "cell 5, site 74, O 91 (InGaZn2)", "note": "Its form is of a sort that usually isn't the lowest at this charge.", "r²SCAN": 1.76, "LAK": 1.67, "HSE06": 1.8}, {"member": "cell 5, site 80, O 138 (In2Zn2)", "note": "Its form is of a sort that usually isn't the lowest at this charge.", "r²SCAN": 4.61, "LAK": 4.37, "HSE06": 4.77}, {"member": "cell 5, site 89, O 89 (InZn3)", "note": "Its form leaves a lasting rearrangement of the film. Its form is of a sort that usually isn't the lowest at this charge.", "r²SCAN": 2.57, "LAK": 2.38, "HSE06": 2.74}, {"member": "cell 5, site 92, O 76 (Ga3)", "note": "Its form is of a sort that usually isn't the lowest at this charge.", "r²SCAN": 5.03, "LAK": 4.68, "HSE06": 5.21}, {"member": "cell 5, site 96, O 107 (InGaZn2)", "note": "Its form is of a sort that usually isn't the lowest at this charge.", "r²SCAN": 3.84, "LAK": 3.7, "HSE06": 3.98}, {"note": "Its form leaves a lasting rearrangement of the film. Its form is of a sort that usually isn't the lowest at this charge.", "r²SCAN": 2.0, "LAK": 1.89, "HSE06": 2.1}, {"member": "cell 6, site 131, O 139 (In3)", "note": "Its form is of a sort that usually isn't the lowest at this charge.", "r²SCAN": 5.59, "LAK": 5.15, "HSE06": 5.89}, {"member": "cell 6, site 132, O 133 (In2Zn)", "note": "Its form is of a sort that usually isn't the lowest at this charge.", "r²SCAN": 5.13, "LAK": 4.78, "HSE06": 5.3}, {"member": "cell 6, site 149, O 88 (In3Zn)", "note": "Its form is of a sort that usually isn't the lowest at this charge.", "r²SCAN": 1.7, "LAK": 1.66, "HSE06": 1.72}, {"note": "Its form is of a sort that usually isn't the lowest at this charge.", "r²SCAN": 5.01, "LAK": 4.72, "HSE06": 5.15}, {"member": "cell 6, site 166, O 115 (In2GaZn)", "note": "Its form is of a sort that usually isn't the lowest at this charge.", "r²SCAN": 3.68, "HSE06": 3.73}, {"member": "cell 6, site 73, O 164 (InGaZn2)", "note": "Its form is of a sort that usually isn't the lowest at this charge.", "r²SCAN": 2.28, "HSE06": 2.46}, {"member": "cell 6, site 92, O 92 (In2GaZn)", "note": "Its form is of a sort that usually isn't the lowest at this charge.", "r²SCAN": 3.05, "LAK": 2.91, "HSE06": 3.24}, {"member": "cell 7, site 105, O 150 (InGaZn2)", "note": "Its form leaves a lasting rearrangement of the film. Its form is of a sort that usually isn't the lowest at this charge.", "r²SCAN": 4.74, "LAK": 4.56, "HSE06": 4.88}, {"note": "Its form is of a sort that usually isn't the lowest at this charge.", "r²SCAN": 2.42, "LAK": 2.34, "HSE06": 2.45}, {"note": "Its form is of a sort that usually isn't the lowest at this charge.", "r²SCAN": 3.79, "HSE06": 3.95}, {"member": "cell 7, site 124, O 116 (InGaZn)", "note": "Its form leaves a lasting rearrangement of the film. Its form is of a sort that usually isn't the lowest at this charge.", "r²SCAN": 3.51, "LAK": 3.22, "HSE06": 3.71}, {"note": "Its form is of a sort that usually isn't the lowest at this charge.", "r²SCAN": 2.8, "LAK": 2.66, "HSE06": 2.98}, {"note": "Its form is of a sort that usually isn't the lowest at this charge.", "r²SCAN": 1.51, "LAK": 1.43, "HSE06": 1.55}, {"member": "cell 7, site 145, O 108 (InGaZn2)", "note": "Its form is of a sort that usually isn't the lowest at this charge.", "r²SCAN": 1.32, "LAK": 1.26, "HSE06": 1.33}, {"member": "cell 7, site 153, O 80 (InGaZn2)", "note": "Its form is of a sort that usually isn't the lowest at this charge.", "r²SCAN": 1.5, "LAK": 1.43, "HSE06": 1.6}, {"note": "Its form is of a sort that usually isn't the lowest at this charge.", "r²SCAN": 4.48, "LAK": 4.13, "HSE06": 4.7}, {"member": "cell 8, site 111, O 110 (In3)", "note": "Its form is of a sort that usually isn't the lowest at this charge.", "r²SCAN": 5.6, "LAK": 5.28, "HSE06": 5.86}, {"member": "cell 8, site 114, O 150 (InGaZn2)", "note": "Its form leaves a lasting rearrangement of the film. Its form is of a sort that usually isn't the lowest at this charge.", "r²SCAN": 1.82, "LAK": 1.63, "HSE06": 1.96}, {"member": "cell 8, site 121, O 76 (In3Ga)", "note": "Its form leaves a lasting rearrangement of the film. Its form is of a sort that usually isn't the lowest at this charge.", "r²SCAN": 2.93, "LAK": 2.82, "HSE06": 3.03}, {"note": "Its form leaves a lasting rearrangement of the film. Its form is of a sort that usually isn't the lowest at this charge."}, {"member": "cell 8, site 155, O 90 (In4)", "note": "Its form leaves a lasting rearrangement of the film. Its form is of a sort that usually isn't the lowest at this charge.", "r²SCAN": 1.09, "LAK": 0.98, "HSE06": 1.21}, {"member": "cell 8, site 160, O 85 (GaZn2)", "note": "Its form leaves a lasting rearrangement of the film. Its form is of a sort that usually isn't the lowest at this charge.", "r²SCAN": 4.79, "LAK": 4.4, "HSE06": 4.99}, {"member": "cell 8, site 93, O 72 (In2Ga)", "note": "Its form is of a sort that usually isn't the lowest at this charge.", "r²SCAN": 3.07, "LAK": 2.84, "HSE06": 3.24}]}, {"quantity": "the size of ⁷¹Ga's C_Q at a metal with a share of the trapped electrons at charge −1 (with two electrons trapped on metals), in MHz", "methods_and_checks": ["Plane-wave PAW DFT in VASP 6.6.1, with the potentials In_d, Ga_d_GW, Zn, O and H, at 450 eV, in a periodic amorphous cell of about 72 metal atoms, made self-consistent at the one k-point (¼, ¼, ¼). Each run begins with a rough one in PBEsol, which in a charged cell gives a BRMIX warning, as it starts from neutral atoms. Every run is a single point at a structure that r²SCAN relaxed in our DFT code, in a cell that a learned potential had quenched. A defect's structure is a minimum from a search about one site. It needn't be the lowest there, nor its charge the stable one. The cell has one defect for about 100 O, and a uniform background cancels any charge. Its O are matched to the perfect film's by the least movement, which also names any vacant site, and a distance from the defect is from the nearest of that site and its H. r²SCAN and LAK are meta-GGAs, and HSE06 is a screened hybrid. A quadrupole coupling, as NMR sees it, is C_Q = eQV_zz/h, where V_zz is the largest principal value in size of the electric field gradient at the nucleus, with the atoms at rest and no spin. η is that tensor's asymmetry, from 0 to 1, and near 1 the sign of C_Q means little. Q is 2.85783 for ²H, −25.58 for ¹⁷O, 772 for ¹¹⁵In, 107 for ⁷¹Ga and 122 for ⁶⁷Zn, in mb (Pyykkö, Mol. Phys. 116, 1328, 2018), the last good to 8%. The cores are frozen, so their polarisation is left out. The atoms described are any H, any hydroxyl's O, the nearest metal to any H on metal and, where electrons are trapped, the nearby metal or pair of metals whose spheres gain most s electrons in r²SCAN. Beside an H, those must also match the metals that hold the electrons in our DFT code. If that leaves no O or no metal, the most changed one is added, which is that within 4 Å whose 1s level the defect moves most, up or down. In, Ga and Zn count as bonded to O within 2.65, 2.35 and 2.5 Å, and to H within 2.45, 2.2 and 2.25, and H to O within 1.3. Against PySCF's r²SCAN with all electrons in 11 small molecules, the gradients at In, Ga and Zn were on average 10 to 12% too small with the usual potentials, and 2 to 4% with semicore ones, which free the next s and p shells. With either they were about 4% too small at O, and 3% too large at H. In four cells of amorphous InGaZnO₄, semicore potentials raised In's by 10%, Ga's by 9% and Zn's by 4%. No value here is corrected for that. In five defects' cells with the usual potentials, a cutoff of 600 eV or four k-points moved an element's in r²SCAN by under 1% on average. No larger cell was tried, and no second code has repeated a film. Against seven measured couplings of Zn, Ga and O in crystalline oxides and hydroxides, r²SCAN's median miss was 20%, which misses our bar of 15%, LAK's 20% and HSE06's 18%. r²SCAN's were 20 to 26% too small at three Ga, 43% at the one Zn, and up to 17% too large at three O. With semicore potentials, which we tried afterwards, its median miss was 18%. We found none at In or H, or in a film."], "members": [{"member": "cell 1, site 157, Ga 44 (3 O)", "note": "Its form lies over another that a wider search found at its site. Its form is of a sort that in HSE06 is almost never as stable as charge +1, except in Ga-rich films with no In.", "r²SCAN": 21.8, "LAK": 22.8, "HSE06": 22.8}, {"member": "cell 3, site 109, Ga 37 (3 O)", "note": "Its form is of a sort that in HSE06 is almost never as stable as charge +1, except in Ga-rich films with no In.", "r²SCAN": 22.5, "LAK": 22.9, "HSE06": 23.3}, {"member": "cell 3, site 110, Ga 33 (3 O)", "note": "Its form leaves a lasting rearrangement of the film. Its form is of a sort that in HSE06 is almost never as stable as charge +1, except in Ga-rich films with no In.", "r²SCAN": 19.6, "HSE06": 20.1}, {"member": "cell 3, site 145, Ga 45 (3 O)", "note": "Its form is of a sort that in HSE06 is almost never as stable as charge +1, except in Ga-rich films with no In.", "r²SCAN": 26.5, "LAK": 27.8, "HSE06": 28.0}, {"member": "cell 3, site 151, Ga 45 (3 O)", "note": "Its form is of a sort that in HSE06 is almost never as stable as charge +1, except in Ga-rich films with no In.", "r²SCAN": 35.2, "LAK": 36.5}, {"member": "cell 3, site 99, Ga 36 (3 O)", "note": "Its form leaves a lasting rearrangement of the film. Its form lies over another that a wider search found at its site. Its form is of a sort that in HSE06 is almost never as stable as charge +1, except in Ga-rich films with no In.", "LAK": 23.4, "HSE06": 23.0}, {"member": "cell 4, site 130, Ga 32 (3 O)", "note": "Its form is shallow in r²SCAN, and may ionise in a larger cell. Its form is of a sort that in HSE06 is almost never as stable as charge +1, except in Ga-rich films with no In.", "r²SCAN": 26.2, "LAK": 27.0, "HSE06": 27.3}, {"member": "cell 5, site 152, Ga 39 (3 O)", "note": "Its form is shallow in r²SCAN, and may ionise in a larger cell. Its form leaves a lasting rearrangement of the film. Its form is of a sort that in HSE06 is almost never as stable as charge +1, except in Ga-rich films with no In.", "r²SCAN": 17.5, "LAK": 18.7, "HSE06": 18.3}, {"member": "cell 5, site 74, Ga 45 (3 O)", "note": "Its form is shallow in r²SCAN, and may ionise in a larger cell. Its form is of a sort that in HSE06 is almost never as stable as charge +1, except in Ga-rich films with no In.", "r²SCAN": 13.6, "LAK": 14.6, "HSE06": 14.7}, {"member": "cell 5, site 92, Ga 39 (3 O)", "note": "Its form leaves a lasting rearrangement of the film. Its form lies over another that a wider search found at its site. Its form is of a sort that in HSE06 is almost never as stable as charge +1, except in Ga-rich films with no In.", "r²SCAN": 19.1, "LAK": 20.2, "HSE06": 19.9}, {"note": "Its form is of a sort that in HSE06 is almost never as stable as charge +1, except in Ga-rich films with no In.", "r²SCAN": 20.0, "LAK": 21.6, "HSE06": 21.6}, {"member": "cell 6, site 131, Ga 47 (4 O)", "note": "Its form leaves a lasting rearrangement of the film. Its form is of a sort that in HSE06 is almost never as stable as charge +1, except in Ga-rich films with no In.", "r²SCAN": 23.8, "LAK": 25.3}, {"member": "cell 6, site 132, Ga 45 (3 O)", "note": "Its form is of a sort that in HSE06 is almost never as stable as charge +1, except in Ga-rich films with no In.", "r²SCAN": 6.8, "LAK": 8.0, "HSE06": 7.5}, {"member": "cell 6, site 73, Ga 41 (3 O)", "note": "Its form is of a sort that in HSE06 is almost never as stable as charge +1, except in Ga-rich films with no In.", "r²SCAN": 17.8, "LAK": 19.6, "HSE06": 18.3}, {"member": "cell 7, site 114, Ga 47 (3 O)", "note": "Its form is shallow in r²SCAN, and may ionise in a larger cell. Its form leaves a lasting rearrangement of the film. Its form lies over another that a wider search found at its site. Its form is of a sort that in HSE06 is almost never as stable as charge +1, except in Ga-rich films with no In.", "r²SCAN": 7.0, "LAK": 8.2, "HSE06": 7.8}, {"member": "cell 8, site 114, Ga 28 (4 O)", "note": "Its form is shallow in r²SCAN, and may ionise in a larger cell. Its form leaves a lasting rearrangement of the film. Its form is of a sort that in HSE06 is almost never as stable as charge +1, except in Ga-rich films with no In.", "r²SCAN": 17.5, "LAK": 19.4, "HSE06": 19.2}, {"member": "cell 8, site 160, Ga 25 (3 O)", "note": "Its form leaves a lasting rearrangement of the film. Its form is of a sort that in HSE06 is almost never as stable as charge +1, except in Ga-rich films with no In.", "r²SCAN": 21.8, "LAK": 22.3, "HSE06": 22.6}, {"member": "cell 8, site 93, Ga 45 (3 O)", "note": "Its form leaves a lasting rearrangement of the film. Its form lies over another that a wider search found at its site. Its form is of a sort that in HSE06 is almost never as stable as charge +1, except in Ga-rich films with no In.", "r²SCAN": 14.3, "LAK": 15.0, "HSE06": 14.9}]}, {"quantity": "the size of ⁶⁷Zn's C_Q at the nearest metal to an H on metal at charge −1, in MHz", "methods_and_checks": ["Plane-wave PAW DFT in VASP 6.6.1, with the potentials In_d, Ga_d_GW, Zn, O and H, at 450 eV, in a periodic amorphous cell of about 72 metal atoms, made self-consistent at the one k-point (¼, ¼, ¼). Each run begins with a rough one in PBEsol, which in a charged cell gives a BRMIX warning, as it starts from neutral atoms. Every run is a single point at a structure that r²SCAN relaxed in our DFT code, in a cell that a learned potential had quenched. A defect's structure is a minimum from a search about one site. It needn't be the lowest there, nor its charge the stable one. The cell has one defect for about 100 O, and a uniform background cancels any charge. Its O are matched to the perfect film's by the least movement, which also names any vacant site, and a distance from the defect is from the nearest of that site and its H. r²SCAN and LAK are meta-GGAs, and HSE06 is a screened hybrid. A quadrupole coupling, as NMR sees it, is C_Q = eQV_zz/h, where V_zz is the largest principal value in size of the electric field gradient at the nucleus, with the atoms at rest and no spin. η is that tensor's asymmetry, from 0 to 1, and near 1 the sign of C_Q means little. Q is 2.85783 for ²H, −25.58 for ¹⁷O, 772 for ¹¹⁵In, 107 for ⁷¹Ga and 122 for ⁶⁷Zn, in mb (Pyykkö, Mol. Phys. 116, 1328, 2018), the last good to 8%. The cores are frozen, so their polarisation is left out. The atoms described are any H, any hydroxyl's O, the nearest metal to any H on metal and, where electrons are trapped, the nearby metal or pair of metals whose spheres gain most s electrons in r²SCAN. Beside an H, those must also match the metals that hold the electrons in our DFT code. If that leaves no O or no metal, the most changed one is added, which is that within 4 Å whose 1s level the defect moves most, up or down. In, Ga and Zn count as bonded to O within 2.65, 2.35 and 2.5 Å, and to H within 2.45, 2.2 and 2.25, and H to O within 1.3. Against PySCF's r²SCAN with all electrons in 11 small molecules, the gradients at In, Ga and Zn were on average 10 to 12% too small with the usual potentials, and 2 to 4% with semicore ones, which free the next s and p shells. With either they were about 4% too small at O, and 3% too large at H. In four cells of amorphous InGaZnO₄, semicore potentials raised In's by 10%, Ga's by 9% and Zn's by 4%. No value here is corrected for that. In five defects' cells with the usual potentials, a cutoff of 600 eV or four k-points moved an element's in r²SCAN by under 1% on average. No larger cell was tried, and no second code has repeated a film. Against seven measured couplings of Zn, Ga and O in crystalline oxides and hydroxides, r²SCAN's median miss was 20%, which misses our bar of 15%, LAK's 20% and HSE06's 18%. r²SCAN's were 20 to 26% too small at three Ga, 43% at the one Zn, and up to 17% too large at three O. With semicore potentials, which we tried afterwards, its median miss was 18%. We found none at In or H, or in a film."], "members": [{"member": "cell 1, site 157, Zn 64 (3 O and 1 H)", "note": "Its form is of a sort that usually isn't the lowest at this charge.", "r²SCAN": 19.5, "LAK": 19.8, "HSE06": 20.7}, {"note": "Its form is of a sort that usually isn't the lowest at this charge.", "r²SCAN": 35.2, "LAK": 35.9, "HSE06": 36.5}, {"member": "cell 1, site 97, Zn 66 (3 O and 1 H)", "note": "Its form leaves a lasting rearrangement of the film. Its form is of a sort that usually isn't the lowest at this charge.", "r²SCAN": 31.6, "LAK": 32.0, "HSE06": 33.0}, {"member": "cell 2, site 132, Zn 65 (3 O and 1 H)", "note": "Its form is of a sort that usually isn't the lowest at this charge.", "LAK": 16.5, "HSE06": 16.7}, {"member": "cell 2, site 148, Zn 50 (3 O and 1 H)", "note": "Its form leaves a lasting rearrangement of the film. Its form is of a sort that usually isn't the lowest at this charge.", "r²SCAN": 27.1, "LAK": 27.4, "HSE06": 28.0}, {"member": "cell 2, site 83, Zn 63 (3 O and 1 H)", "note": "Its form leaves a lasting rearrangement of the film. Its form is of a sort that usually isn't the lowest at this charge.", "r²SCAN": 19.2, "LAK": 19.7, "HSE06": 19.8}, {"member": "cell 2, site 89, from a later search, Zn 62 (3 O and 1 H)", "note": "Its form is of a sort that usually isn't the lowest at this charge.", "r²SCAN": 28.5, "LAK": 29.3, "HSE06": 29.3}, {"member": "cell 3, site 109, Zn 50 (4 O and 1 H)", "note": "Its form is of a sort that usually isn't the lowest at this charge.", "r²SCAN": 27.0, "LAK": 27.2, "HSE06": 26.9}, {"note": "Its form is of a sort that usually isn't the lowest at this charge.", "r²SCAN": 19.4, "LAK": 19.8, "HSE06": 19.8}, {"member": "cell 3, site 151, Zn 66 (3 O and 1 H)", "note": "Its form leaves a lasting rearrangement of the film. Its form is of a sort that usually isn't the lowest at this charge.", "r²SCAN": 21.0, "LAK": 21.2, "HSE06": 21.3}, {"member": "cell 3, site 99, Zn 54 (4 O and 1 H)", "note": "Its form is of a sort that usually isn't the lowest at this charge.", "r²SCAN": 20.4, "LAK": 21.2}, {"member": "cell 4, site 102, Zn 52 (3 O and 1 H)", "note": "Its form lies over another that a wider search found at its site. Its form is of a sort that usually isn't the lowest at this charge.", "r²SCAN": 31.3, "LAK": 32.1, "HSE06": 32.0}, {"member": "cell 4, site 106, Zn 63 (3 O and 1 H)", "note": "Its form lies over another that a wider search found at its site. Its form is of a sort that usually isn't the lowest at this charge.", "r²SCAN": 15.5, "LAK": 15.6}, {"member": "cell 4, site 130, Zn 59 (3 O and 1 H)", "note": "Its form is of a sort that usually isn't the lowest at this charge.", "r²SCAN": 13.2, "LAK": 13.5, "HSE06": 13.6}, {"member": "cell 4, site 92, Zn 51 (3 O and 1 H)", "note": "Its form is of a sort that usually isn't the lowest at this charge.", "r²SCAN": 28.0, "LAK": 28.2, "HSE06": 29.3}, {"member": "cell 5, site 152, Zn 71 (4 O and 1 H)", "note": "Its form is of a sort that usually isn't the lowest at this charge.", "r²SCAN": 9.5, "LAK": 10.0, "HSE06": 9.9}, {"member": "cell 5, site 89, Zn 56 (4 O and 1 H)", "note": "Its form leaves a lasting rearrangement of the film. Its form is of a sort that usually isn't the lowest at this charge.", "r²SCAN": 12.3, "LAK": 12.9, "HSE06": 13.1}, {"member": "cell 5, site 96, Zn 51 (4 O and 1 H)", "note": "Its form is of a sort that usually isn't the lowest at this charge.", "r²SCAN": 22.2, "LAK": 22.5, "HSE06": 22.9}, {"note": "Its form leaves a lasting rearrangement of the film. Its form is of a sort that usually isn't the lowest at this charge.", "r²SCAN": 15.8}, {"member": "cell 6, site 131, Zn 59 (4 O and 1 H)", "note": "Its form is of a sort that usually isn't the lowest at this charge.", "r²SCAN": 15.0, "LAK": 15.6, "HSE06": 15.3}, {"member": "cell 6, site 132, Zn 70 (4 O and 1 H)", "note": "Its form is of a sort that usually isn't the lowest at this charge.", "r²SCAN": 22.4, "LAK": 22.9, "HSE06": 22.7}, {"member": "cell 6, site 73, Zn 58 (4 O and 1 H)", "note": "Its form is of a sort that usually isn't the lowest at this charge.", "r²SCAN": 12.7, "LAK": 13.1, "HSE06": 13.2}, {"member": "cell 6, site 92, Zn 60 (4 O and 1 H)", "note": "Its form is of a sort that usually isn't the lowest at this charge.", "r²SCAN": 13.9, "LAK": 14.5, "HSE06": 14.6}, {"member": "cell 7, site 117, Zn 69 (3 O and 1 H)", "note": "Its form is of a sort that usually isn't the lowest at this charge.", "r²SCAN": 20.6, "HSE06": 21.3}, {"note": "Its form is of a sort that usually isn't the lowest at this charge.", "LAK": 22.5, "HSE06": 23.1}, {"member": "cell 7, site 145, Zn 58 (3 O and 1 H)", "note": "Its form is of a sort that usually isn't the lowest at this charge.", "r²SCAN": 13.5, "HSE06": 14.3}, {"member": "cell 7, site 153, Zn 70 (3 O and 1 H)", "note": "Its form is of a sort that usually isn't the lowest at this charge.", "r²SCAN": 25.9, "LAK": 26.2, "HSE06": 26.6}, {"member": "cell 8, site 111, Zn 62 (3 O and 1 H)", "note": "Its form is of a sort that usually isn't the lowest at this charge.", "r²SCAN": 15.9, "HSE06": 15.9}, {"note": "Its form leaves a lasting rearrangement of the film. Its form is of a sort that usually isn't the lowest at this charge."}, {"member": "cell 8, site 155, Zn 65 (4 O and 1 H)", "note": "Its form leaves a lasting rearrangement of the film. Its form is of a sort that usually isn't the lowest at this charge.", "r²SCAN": 14.3, "LAK": 15.0, "HSE06": 14.9}, {"member": "cell 8, site 160, Zn 57 (3 O and 1 H)", "note": "Its form leaves a lasting rearrangement of the film. Its form is of a sort that usually isn't the lowest at this charge.", "r²SCAN": 10.3, "LAK": 10.3, "HSE06": 10.7}]}, {"quantity": "the size of ⁶⁷Zn's C_Q at the most changed metal within 4 Å at charge +1, in MHz", "methods_and_checks": ["Plane-wave PAW DFT in VASP 6.6.1, with the potentials In_d, Ga_d_GW, Zn, O and H, at 450 eV, in a periodic amorphous cell of about 72 metal atoms, made self-consistent at the one k-point (¼, ¼, ¼). Each run begins with a rough one in PBEsol, which in a charged cell gives a BRMIX warning, as it starts from neutral atoms. Every run is a single point at a structure that r²SCAN relaxed in our DFT code, in a cell that a learned potential had quenched. A defect's structure is a minimum from a search about one site. It needn't be the lowest there, nor its charge the stable one. The cell has one defect for about 100 O, and a uniform background cancels any charge. Its O are matched to the perfect film's by the least movement, which also names any vacant site, and a distance from the defect is from the nearest of that site and its H. r²SCAN and LAK are meta-GGAs, and HSE06 is a screened hybrid. A quadrupole coupling, as NMR sees it, is C_Q = eQV_zz/h, where V_zz is the largest principal value in size of the electric field gradient at the nucleus, with the atoms at rest and no spin. η is that tensor's asymmetry, from 0 to 1, and near 1 the sign of C_Q means little. Q is 2.85783 for ²H, −25.58 for ¹⁷O, 772 for ¹¹⁵In, 107 for ⁷¹Ga and 122 for ⁶⁷Zn, in mb (Pyykkö, Mol. Phys. 116, 1328, 2018), the last good to 8%. The cores are frozen, so their polarisation is left out. The atoms described are any H, any hydroxyl's O, the nearest metal to any H on metal and, where electrons are trapped, the nearby metal or pair of metals whose spheres gain most s electrons in r²SCAN. Beside an H, those must also match the metals that hold the electrons in our DFT code. If that leaves no O or no metal, the most changed one is added, which is that within 4 Å whose 1s level the defect moves most, up or down. In, Ga and Zn count as bonded to O within 2.65, 2.35 and 2.5 Å, and to H within 2.45, 2.2 and 2.25, and H to O within 1.3. Against PySCF's r²SCAN with all electrons in 11 small molecules, the gradients at In, Ga and Zn were on average 10 to 12% too small with the usual potentials, and 2 to 4% with semicore ones, which free the next s and p shells. With either they were about 4% too small at O, and 3% too large at H. In four cells of amorphous InGaZnO₄, semicore potentials raised In's by 10%, Ga's by 9% and Zn's by 4%. No value here is corrected for that. In five defects' cells with the usual potentials, a cutoff of 600 eV or four k-points moved an element's in r²SCAN by under 1% on average. No larger cell was tried, and no second code has repeated a film. Against seven measured couplings of Zn, Ga and O in crystalline oxides and hydroxides, r²SCAN's median miss was 20%, which misses our bar of 15%, LAK's 20% and HSE06's 18%. r²SCAN's were 20 to 26% too small at three Ga, 43% at the one Zn, and up to 17% too large at three O. With semicore potentials, which we tried afterwards, its median miss was 18%. We found none at In or H, or in a film."], "members": [{"member": "cell 1, site 157, Zn 65 (4 O)", "r²SCAN": 16.0, "LAK": 16.3}, {"member": "cell 1, site 81, Zn 67 (4 O)", "note": "Its form lies over another that a wider search found at its site."}, {"member": "cell 1, site 98, Zn 69 (4 O)", "r²SCAN": 31.7, "LAK": 32.1, "HSE06": 32.5}, {"member": "cell 2, site 100, Zn 68 (4 O)", "note": "Its form leaves a lasting rearrangement of the film.", "r²SCAN": 20.3, "LAK": 20.6, "HSE06": 20.8}, {"member": "cell 3, site 99, Zn 53 (4 O)", "r²SCAN": 20.7}, {"member": "cell 4, site 106, Zn 71 (4 O)", "note": "Its form leaves a lasting rearrangement of the film.", "r²SCAN": 23.3, "LAK": 23.7, "HSE06": 23.7}, {"member": "cell 4, site 122, Zn 69 (4 O)", "note": "Its form lies over another that a wider search found at its site.", "LAK": 22.4, "HSE06": 22.3}, {"member": "cell 4, site 122, from a later search, Zn 54 (5 O)", "r²SCAN": 17.6, "LAK": 17.9, "HSE06": 18.2}, {"member": "cell 5, site 102, Zn 50 (4 O)", "r²SCAN": 21.4, "LAK": 21.6, "HSE06": 22.2}, {"member": "cell 5, site 74, Zn 50 (5 O)", "r²SCAN": 11.0, "LAK": 11.2, "HSE06": 11.1}, {"member": "cell 5, site 89, Zn 57 (5 O)", "note": "Its form leaves a lasting rearrangement of the film.", "r²SCAN": 15.9, "LAK": 16.0}, {"member": "cell 5, site 92, Zn 65 (4 O)", "note": "Its form leaves a lasting rearrangement of the film.", "r²SCAN": 43.0, "LAK": 43.6, "HSE06": 43.0}, {"member": "cell 5, site 96, Zn 59 (5 O)", "note": "Its form lies over another that a wider search found at its site.", "r²SCAN": 17.7, "LAK": 18.2, "HSE06": 18.3}, {"note": "Its form leaves a lasting rearrangement of the film.", "r²SCAN": 19.7, "LAK": 20.2, "HSE06": 20.2}, {"member": "cell 6, site 92, Zn 68 (5 O)", "note": "Its form lies over another that a wider search found at its site.", "LAK": 17.1, "HSE06": 17.6}, {"member": "cell 7, site 105, Zn 55 (5 O)", "r²SCAN": 20.3, "LAK": 20.7, "HSE06": 20.5}, {"member": "cell 7, site 117, Zn 68 (4 O)", "LAK": 28.0, "HSE06": 28.0}, {"HSE06": 17.5}, {"r²SCAN": 29.5, "LAK": 29.8, "HSE06": 31.1}, {"member": "cell 7, site 145, Zn 58 (5 O)", "note": "Its form lies over another that a wider search found at its site.", "r²SCAN": 14.7, "LAK": 15.0, "HSE06": 14.9}, {"member": "cell 7, site 153, Zn 70 (4 O)", "note": "Its form leaves a lasting rearrangement of the film.", "r²SCAN": 35.2, "LAK": 35.8, "HSE06": 35.8}, {"note": "Its form leaves a lasting rearrangement of the film. Its form lies over another that a wider search found at its site. Its form relaxes to another structure in HSE06.", "r²SCAN": 33.6, "LAK": 34.3, "HSE06": 34.0}, {"member": "cell 8, site 111, Zn 62 (5 O)", "note": "Its form leaves a lasting rearrangement of the film. Its form lies over another that a wider search found at its site.", "r²SCAN": 8.6, "LAK": 8.9, "HSE06": 8.7}, {"member": "cell 8, site 121, Zn 70 (4 O)", "r²SCAN": 31.2, "LAK": 31.6, "HSE06": 32.6}, {"member": "cell 8, site 155, Zn 52 (4 O)", "r²SCAN": 24.7, "LAK": 25.0, "HSE06": 26.1}, {"member": "cell 8, site 160, Zn 58 (4 O)", "note": "Its form lies over another that a wider search found at its site.", "r²SCAN": 29.9, "LAK": 30.5, "HSE06": 30.2}, {"member": "cell 8, site 160, from a later search, Zn 58 (3 O)", "note": "Its form leaves a lasting rearrangement of the film.", "r²SCAN": 51.7, "LAK": 52.3, "HSE06": 52.6}]}, {"quantity": "the size of ⁶⁷Zn's C_Q at a metal with a share of the trapped electrons at charge −1 (with two electrons trapped on metals), in MHz", "methods_and_checks": ["Plane-wave PAW DFT in VASP 6.6.1, with the potentials In_d, Ga_d_GW, Zn, O and H, at 450 eV, in a periodic amorphous cell of about 72 metal atoms, made self-consistent at the one k-point (¼, ¼, ¼). Each run begins with a rough one in PBEsol, which in a charged cell gives a BRMIX warning, as it starts from neutral atoms. Every run is a single point at a structure that r²SCAN relaxed in our DFT code, in a cell that a learned potential had quenched. A defect's structure is a minimum from a search about one site. It needn't be the lowest there, nor its charge the stable one. The cell has one defect for about 100 O, and a uniform background cancels any charge. Its O are matched to the perfect film's by the least movement, which also names any vacant site, and a distance from the defect is from the nearest of that site and its H. r²SCAN and LAK are meta-GGAs, and HSE06 is a screened hybrid. A quadrupole coupling, as NMR sees it, is C_Q = eQV_zz/h, where V_zz is the largest principal value in size of the electric field gradient at the nucleus, with the atoms at rest and no spin. η is that tensor's asymmetry, from 0 to 1, and near 1 the sign of C_Q means little. Q is 2.85783 for ²H, −25.58 for ¹⁷O, 772 for ¹¹⁵In, 107 for ⁷¹Ga and 122 for ⁶⁷Zn, in mb (Pyykkö, Mol. Phys. 116, 1328, 2018), the last good to 8%. The cores are frozen, so their polarisation is left out. The atoms described are any H, any hydroxyl's O, the nearest metal to any H on metal and, where electrons are trapped, the nearby metal or pair of metals whose spheres gain most s electrons in r²SCAN. Beside an H, those must also match the metals that hold the electrons in our DFT code. If that leaves no O or no metal, the most changed one is added, which is that within 4 Å whose 1s level the defect moves most, up or down. In, Ga and Zn count as bonded to O within 2.65, 2.35 and 2.5 Å, and to H within 2.45, 2.2 and 2.25, and H to O within 1.3. Against PySCF's r²SCAN with all electrons in 11 small molecules, the gradients at In, Ga and Zn were on average 10 to 12% too small with the usual potentials, and 2 to 4% with semicore ones, which free the next s and p shells. With either they were about 4% too small at O, and 3% too large at H. In four cells of amorphous InGaZnO₄, semicore potentials raised In's by 10%, Ga's by 9% and Zn's by 4%. No value here is corrected for that. In five defects' cells with the usual potentials, a cutoff of 600 eV or four k-points moved an element's in r²SCAN by under 1% on average. No larger cell was tried, and no second code has repeated a film. Against seven measured couplings of Zn, Ga and O in crystalline oxides and hydroxides, r²SCAN's median miss was 20%, which misses our bar of 15%, LAK's 20% and HSE06's 18%. r²SCAN's were 20 to 26% too small at three Ga, 43% at the one Zn, and up to 17% too large at three O. With semicore potentials, which we tried afterwards, its median miss was 18%. We found none at In or H, or in a film."], "members": [{"member": "cell 1, site 157, Zn 67 (3 O)", "note": "Its form lies over another that a wider search found at its site. Its form is of a sort that in HSE06 is almost never as stable as charge +1, except in Ga-rich films with no In.", "LAK": 25.3}, {"member": "cell 1, site 77, Zn 49 (3 O)", "note": "Its form is shallow in r²SCAN, and may ionise in a larger cell. Its form lies over another that a wider search found at its site. Its form is of a sort that in HSE06 is almost never as stable as charge +1, except in Ga-rich films with no In.", "r²SCAN": 13.3, "LAK": 13.1, "HSE06": 13.3}, {"member": "cell 2, site 100, Zn 69 (3 O)", "note": "Its form is shallow in r²SCAN, and may ionise in a larger cell. Its form is of a sort that in HSE06 is almost never as stable as charge +1, except in Ga-rich films with no In.", "r²SCAN": 32.9, "LAK": 33.8, "HSE06": 34.0}, {"note": "Its form is shallow in r²SCAN, and may ionise in a larger cell. Its form lies over another that a wider search found at its site. Its form is of a sort that in HSE06 is almost never as stable as charge +1, except in Ga-rich films with no In.", "r²SCAN": 23.0, "LAK": 24.1, "HSE06": 24.2}, {"member": "cell 2, site 83, Zn 63 (3 O)", "note": "Its form leaves a lasting rearrangement of the film. Its form is of a sort that in HSE06 is almost never as stable as charge +1, except in Ga-rich films with no In.", "r²SCAN": 47.0, "LAK": 48.3, "HSE06": 47.7}, {"member": "cell 2, site 89, Zn 63 (4 O)", "note": "Its form leaves a lasting rearrangement of the film. Its form is of a sort that in HSE06 is almost never as stable as charge +1, except in Ga-rich films with no In.", "r²SCAN": 12.4, "LAK": 13.1, "HSE06": 13.3}, {"note": "Its form leaves a lasting rearrangement of the film. Its form is of a sort that in HSE06 is almost never as stable as charge +1, except in Ga-rich films with no In.", "r²SCAN": 19.9, "LAK": 20.6, "HSE06": 20.5}, {"member": "cell 3, site 145, Zn 66 (3 O)", "note": "Its form is of a sort that in HSE06 is almost never as stable as charge +1, except in Ga-rich films with no In.", "r²SCAN": 27.1, "LAK": 27.9, "HSE06": 28.0}, {"member": "cell 3, site 151, Zn 66 (3 O)", "note": "Its form is of a sort that in HSE06 is almost never as stable as charge +1, except in Ga-rich films with no In.", "r²SCAN": 26.6, "LAK": 27.3, "HSE06": 27.4}, {"member": "cell 4, site 106, Zn 67 (3 O)", "note": "Its form is shallow in r²SCAN, and may ionise in a larger cell. Its form leaves a lasting rearrangement of the film. Its form lies over another that a wider search found at its site. Its form is of a sort that in HSE06 is almost never as stable as charge +1, except in Ga-rich films with no In.", "LAK": 22.5, "HSE06": 23.5}, {"member": "cell 4, site 130, Zn 59 (3 O)", "note": "Its form is shallow in r²SCAN, and may ionise in a larger cell. Its form is of a sort that in HSE06 is almost never as stable as charge +1, except in Ga-rich films with no In.", "LAK": 18.0, "HSE06": 18.7}, {"member": "cell 5, site 74, Zn 65 (3 O)", "note": "Its form is shallow in r²SCAN, and may ionise in a larger cell. Its form is of a sort that in HSE06 is almost never as stable as charge +1, except in Ga-rich films with no In.", "r²SCAN": 17.4, "LAK": 18.7, "HSE06": 19.3}, {"note": "Its form is of a sort that in HSE06 is almost never as stable as charge +1, except in Ga-rich films with no In.", "LAK": 18.2, "HSE06": 18.4}, {"member": "cell 6, site 131, Zn 59 (3 O)", "note": "Its form leaves a lasting rearrangement of the film. Its form is of a sort that in HSE06 is almost never as stable as charge +1, except in Ga-rich films with no In.", "r²SCAN": 27.8, "LAK": 28.8, "HSE06": 29.6}, {"member": "cell 6, site 132, Zn 71 (3 O)", "note": "Its form is of a sort that in HSE06 is almost never as stable as charge +1, except in Ga-rich films with no In.", "r²SCAN": 17.8, "LAK": 19.2, "HSE06": 19.6}, {"member": "cell 6, site 149, Zn 71 (3 O)", "note": "Its form is shallow in r²SCAN, and may ionise in a larger cell. Its form leaves a lasting rearrangement of the film. Its form is of a sort that in HSE06 is almost never as stable as charge +1, except in Ga-rich films with no In.", "r²SCAN": 12.1, "LAK": 13.1, "HSE06": 13.1}, {"member": "cell 6, site 161, Zn 53 (4 O)", "note": "Its form is shallow in r²SCAN, and may ionise in a larger cell. Its form leaves a lasting rearrangement of the film. Its form is of a sort that in HSE06 is almost never as stable as charge +1, except in Ga-rich films with no In. Its form relaxes to another structure in HSE06.", "r²SCAN": 19.2, "LAK": 19.8, "HSE06": 19.6}, {"member": "cell 6, site 92, Zn 70 (3 O)", "note": "Its form is of a sort that in HSE06 is almost never as stable as charge +1, except in Ga-rich films with no In.", "r²SCAN": 29.3, "LAK": 29.9, "HSE06": 29.9}, {"member": "cell 7, site 153, Zn 70 (3 O)", "note": "Its form leaves a lasting rearrangement of the film. Its form lies over another that a wider search found at its site. Its form is of a sort that in HSE06 is almost never as stable as charge +1, except in Ga-rich films with no In.", "r²SCAN": 22.9, "LAK": 23.6, "HSE06": 24.1}, {"note": "Its form leaves a lasting rearrangement of the film. Its form is of a sort that in HSE06 is almost never as stable as charge +1, except in Ga-rich films with no In."}, {"note": "Its form leaves a lasting rearrangement of the film. Its form is of a sort that in HSE06 is almost never as stable as charge +1, except in Ga-rich films with no In."}, {"member": "cell 8, site 111, Zn 57 (3 O)", "note": "Its form is shallow in r²SCAN, and may ionise in a larger cell. Its form leaves a lasting rearrangement of the film. Its form is of a sort that in HSE06 is almost never as stable as charge +1, except in Ga-rich films with no In.", "r²SCAN": 20.8, "HSE06": 22.6}, {"member": "cell 8, site 111, Zn 58 (3 O)", "note": "Its form is shallow in r²SCAN, and may ionise in a larger cell. Its form leaves a lasting rearrangement of the film. Its form is of a sort that in HSE06 is almost never as stable as charge +1, except in Ga-rich films with no In.", "r²SCAN": 19.1, "LAK": 20.1, "HSE06": 20.8}, {"member": "cell 8, site 121, Zn 56 (2 O)", "note": "Its form leaves a lasting rearrangement of the film. Its form is of a sort that in HSE06 is almost never as stable as charge +1, except in Ga-rich films with no In.", "r²SCAN": 40.6, "LAK": 41.6, "HSE06": 41.6}]}, {"quantity": "the size of ⁷¹Ga's C_Q at the nearest metal to an H on metal at charge −1, in MHz", "methods_and_checks": ["Plane-wave PAW DFT in VASP 6.6.1, with the potentials In_d, Ga_d_GW, Zn, O and H, at 450 eV, in a periodic amorphous cell of about 72 metal atoms, made self-consistent at the one k-point (¼, ¼, ¼). Each run begins with a rough one in PBEsol, which in a charged cell gives a BRMIX warning, as it starts from neutral atoms. Every run is a single point at a structure that r²SCAN relaxed in our DFT code, in a cell that a learned potential had quenched. A defect's structure is a minimum from a search about one site. It needn't be the lowest there, nor its charge the stable one. The cell has one defect for about 100 O, and a uniform background cancels any charge. Its O are matched to the perfect film's by the least movement, which also names any vacant site, and a distance from the defect is from the nearest of that site and its H. r²SCAN and LAK are meta-GGAs, and HSE06 is a screened hybrid. A quadrupole coupling, as NMR sees it, is C_Q = eQV_zz/h, where V_zz is the largest principal value in size of the electric field gradient at the nucleus, with the atoms at rest and no spin. η is that tensor's asymmetry, from 0 to 1, and near 1 the sign of C_Q means little. Q is 2.85783 for ²H, −25.58 for ¹⁷O, 772 for ¹¹⁵In, 107 for ⁷¹Ga and 122 for ⁶⁷Zn, in mb (Pyykkö, Mol. Phys. 116, 1328, 2018), the last good to 8%. The cores are frozen, so their polarisation is left out. The atoms described are any H, any hydroxyl's O, the nearest metal to any H on metal and, where electrons are trapped, the nearby metal or pair of metals whose spheres gain most s electrons in r²SCAN. Beside an H, those must also match the metals that hold the electrons in our DFT code. If that leaves no O or no metal, the most changed one is added, which is that within 4 Å whose 1s level the defect moves most, up or down. In, Ga and Zn count as bonded to O within 2.65, 2.35 and 2.5 Å, and to H within 2.45, 2.2 and 2.25, and H to O within 1.3. Against PySCF's r²SCAN with all electrons in 11 small molecules, the gradients at In, Ga and Zn were on average 10 to 12% too small with the usual potentials, and 2 to 4% with semicore ones, which free the next s and p shells. With either they were about 4% too small at O, and 3% too large at H. In four cells of amorphous InGaZnO₄, semicore potentials raised In's by 10%, Ga's by 9% and Zn's by 4%. No value here is corrected for that. In five defects' cells with the usual potentials, a cutoff of 600 eV or four k-points moved an element's in r²SCAN by under 1% on average. No larger cell was tried, and no second code has repeated a film. Against seven measured couplings of Zn, Ga and O in crystalline oxides and hydroxides, r²SCAN's median miss was 20%, which misses our bar of 15%, LAK's 20% and HSE06's 18%. r²SCAN's were 20 to 26% too small at three Ga, 43% at the one Zn, and up to 17% too large at three O. With semicore potentials, which we tried afterwards, its median miss was 18%. We found none at In or H, or in a film."], "members": [{"member": "cell 1, site 77, Ga 34 (3 O and 1 H)", "note": "Its form is of a sort that usually isn't the lowest at this charge.", "r²SCAN": 17.2, "LAK": 17.1, "HSE06": 17.8}, {"member": "cell 1, site 98, Ga 42 (4 O and 1 H)", "note": "Its form is of a sort that usually isn't the lowest at this charge. Its form relaxes to another structure in HSE06."}, {"member": "cell 2, site 134, Ga 46 (5 O and 1 H)", "note": "Its form is of a sort that usually isn't the lowest at this charge.", "r²SCAN": 7.4, "LAK": 7.6, "HSE06": 7.6}, {"note": "Its form is of a sort that usually isn't the lowest at this charge. Its form relaxes to another structure in HSE06.", "r²SCAN": 11.4, "LAK": 11.3, "HSE06": 11.9}, {"member": "cell 2, site 89, Ga 40 (3 O and 1 H)", "note": "Its form leaves a lasting rearrangement of the film. Its form lies over another that a wider search found at its site. Its form is of a sort that usually isn't the lowest at this charge.", "r²SCAN": 18.0, "LAK": 17.8, "HSE06": 18.3}, {"member": "cell 3, site 110, Ga 42 (3 O and 1 H)", "note": "Its form is of a sort that usually isn't the lowest at this charge.", "r²SCAN": 36.7, "LAK": 36.7, "HSE06": 37.5}, {"member": "cell 3, site 145, Ga 45 (3 O and 1 H)", "note": "Its form is of a sort that usually isn't the lowest at this charge. Its form relaxes to another structure in HSE06.", "r²SCAN": 12.2, "LAK": 12.1, "HSE06": 12.4}, {"member": "cell 3, site 72, Ga 30 (3 O and 1 H)", "note": "Its form leaves a lasting rearrangement of the film. Its form is of a sort that usually isn't the lowest at this charge.", "r²SCAN": 26.2, "LAK": 26.2, "HSE06": 27.0}, {"member": "cell 4, site 106, from a later search, Ga 34 (4 O and 1 H)", "note": "Its form leaves a lasting rearrangement of the film. Its form is of a sort that usually isn't the lowest at this charge.", "r²SCAN": 17.6, "LAK": 17.8, "HSE06": 18.1}, {"note": "Its form leaves a lasting rearrangement of the film. Its form lies over another that a wider search found at its site. Its form is of a sort that usually isn't the lowest at this charge.", "r²SCAN": 16.0}, {"member": "cell 5, site 102, Ga 33 (3 O and 1 H)", "note": "Its form leaves a lasting rearrangement of the film. Its form is of a sort that usually isn't the lowest at this charge.", "r²SCAN": 13.3, "LAK": 13.3, "HSE06": 13.6}, {"member": "cell 5, site 74, Ga 29 (4 O and 1 H)", "note": "Its form is of a sort that usually isn't the lowest at this charge.", "r²SCAN": 6.5, "LAK": 6.7, "HSE06": 6.7}, {"member": "cell 6, site 149, Ga 40 (4 O and 1 H)", "note": "Its form is of a sort that usually isn't the lowest at this charge.", "r²SCAN": 27.6, "LAK": 27.9, "HSE06": 28.2}, {"member": "cell 6, site 161, Ga 42 (4 O and 1 H)", "note": "Its form is of a sort that usually isn't the lowest at this charge.", "r²SCAN": 28.2, "LAK": 28.5, "HSE06": 29.1}, {"member": "cell 7, site 114, Ga 38 (4 O and 1 H)", "note": "Its form is of a sort that usually isn't the lowest at this charge.", "LAK": 24.1, "HSE06": 24.6}, {"note": "Its form is of a sort that usually isn't the lowest at this charge.", "r²SCAN": 10.0, "LAK": 9.8, "HSE06": 10.6}, {"note": "Its form is of a sort that usually isn't the lowest at this charge.", "r²SCAN": 21.7, "LAK": 21.7, "HSE06": 22.5}, {"member": "cell 8, site 93, Ga 31 (4 O and 1 H)", "note": "Its form is of a sort that usually isn't the lowest at this charge.", "r²SCAN": 17.7, "LAK": 17.9, "HSE06": 18.0}]}, {"quantity": "the size of ¹¹⁵In's C_Q at the most changed metal within 4 Å at charge +1, in MHz", "methods_and_checks": ["Plane-wave PAW DFT in VASP 6.6.1, with the potentials In_d, Ga_d_GW, Zn, O and H, at 450 eV, in a periodic amorphous cell of about 72 metal atoms, made self-consistent at the one k-point (¼, ¼, ¼). Each run begins with a rough one in PBEsol, which in a charged cell gives a BRMIX warning, as it starts from neutral atoms. Every run is a single point at a structure that r²SCAN relaxed in our DFT code, in a cell that a learned potential had quenched. A defect's structure is a minimum from a search about one site. It needn't be the lowest there, nor its charge the stable one. The cell has one defect for about 100 O, and a uniform background cancels any charge. Its O are matched to the perfect film's by the least movement, which also names any vacant site, and a distance from the defect is from the nearest of that site and its H. r²SCAN and LAK are meta-GGAs, and HSE06 is a screened hybrid. A quadrupole coupling, as NMR sees it, is C_Q = eQV_zz/h, where V_zz is the largest principal value in size of the electric field gradient at the nucleus, with the atoms at rest and no spin. η is that tensor's asymmetry, from 0 to 1, and near 1 the sign of C_Q means little. Q is 2.85783 for ²H, −25.58 for ¹⁷O, 772 for ¹¹⁵In, 107 for ⁷¹Ga and 122 for ⁶⁷Zn, in mb (Pyykkö, Mol. Phys. 116, 1328, 2018), the last good to 8%. The cores are frozen, so their polarisation is left out. The atoms described are any H, any hydroxyl's O, the nearest metal to any H on metal and, where electrons are trapped, the nearby metal or pair of metals whose spheres gain most s electrons in r²SCAN. Beside an H, those must also match the metals that hold the electrons in our DFT code. If that leaves no O or no metal, the most changed one is added, which is that within 4 Å whose 1s level the defect moves most, up or down. In, Ga and Zn count as bonded to O within 2.65, 2.35 and 2.5 Å, and to H within 2.45, 2.2 and 2.25, and H to O within 1.3. Against PySCF's r²SCAN with all electrons in 11 small molecules, the gradients at In, Ga and Zn were on average 10 to 12% too small with the usual potentials, and 2 to 4% with semicore ones, which free the next s and p shells. With either they were about 4% too small at O, and 3% too large at H. In four cells of amorphous InGaZnO₄, semicore potentials raised In's by 10%, Ga's by 9% and Zn's by 4%. No value here is corrected for that. In five defects' cells with the usual potentials, a cutoff of 600 eV or four k-points moved an element's in r²SCAN by under 1% on average. No larger cell was tried, and no second code has repeated a film. Against seven measured couplings of Zn, Ga and O in crystalline oxides and hydroxides, r²SCAN's median miss was 20%, which misses our bar of 15%, LAK's 20% and HSE06's 18%. r²SCAN's were 20 to 26% too small at three Ga, 43% at the one Zn, and up to 17% too large at three O. With semicore potentials, which we tried afterwards, its median miss was 18%. We found none at In or H, or in a film."], "members": [{"member": "cell 1, site 77, In 8 (6 O)", "r²SCAN": 206.0, "LAK": 204.0, "HSE06": 221.0}, {"member": "cell 2, site 134, In 0 (6 O)", "r²SCAN": 338.0, "LAK": 337.0, "HSE06": 358.0}, {"member": "cell 2, site 164, In 4 (5 O)", "note": "Its form leaves a lasting rearrangement of the film.", "LAK": 262.0, "HSE06": 284.0}, {"member": "cell 2, site 83, In 5 (6 O)", "note": "Its form leaves a lasting rearrangement of the film.", "LAK": 234.0, "HSE06": 249.0}, {"note": "Its form leaves a lasting rearrangement of the film.", "LAK": 110.0, "HSE06": 118.0}, {"member": "cell 3, site 151, In 9 (5 O)", "r²SCAN": 228.0, "HSE06": 240.0}, {"member": "cell 4, site 102, In 9 (5 O)", "LAK": 218.0}, {"note": "Its form lies over another that a wider search found at its site.", "r²SCAN": 232.0, "HSE06": 247.0}, {"r²SCAN": 242.0, "LAK": 238.0, "HSE06": 258.0}, {"member": "cell 4, site 92, In 9 (5 O)", "r²SCAN": 286.0, "LAK": 283.0, "HSE06": 299.0}, {"member": "cell 5, site 80, In 6 (5 O)", "r²SCAN": 266.0, "LAK": 262.0, "HSE06": 279.0}, {"member": "cell 5, site 96, from a later search, In 17 (6 O)", "note": "Its form leaves a lasting rearrangement of the film.", "r²SCAN": 53.0, "LAK": 53.0, "HSE06": 55.0}, {"member": "cell 6, site 161, In 12 (6 O)", "r²SCAN": 256.0, "LAK": 254.0, "HSE06": 268.0}]}]}